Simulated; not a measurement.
{"material": "Cl in W at 600 K", "family": "solutes at the grain boundaries of liners, plugs and other chip metals", "design": {"metal": "W", "solute": "Cl", "kelvin": 600}, "subject": "A solute's segregation to high-angle grain boundaries of a metal", "method": "The DFT code: r²SCAN with PAW at 420 eV and Gaussian smearing of 0.2 eV, extrapolated to none, with spin where the host is Co, and a starting spin on solutes that may keep one. One solute lies in a crystal of 96 to 128 atoms, or at one of three high-angle boundaries in a periodic bicrystal of 80 to 112. The learned potential PET-OMat (or PET-MAD, for Ti, and for O and F in Co, Mo and W) picks up to four sites at each, and DFT relaxes them. The boundaries' widths, the harmonic vibrations and the thermal expansion come from such a potential. White and Coghlan's isotherm combines the sites. Each energy is corrected, from DFT's stress, for the strain that the cell would release if the grain could swell or the boundary widen. The boundary's stiffness is the potential's.", "check_against_measurements": {"summary": "No usable free energy of one solute was found measured in any of these metals, so the checks are on others. On fourteen pairs in Cu, Ni, Al, Pt and Nb, the change between two solutes was 0.28 eV off, against 0.46 for predicting no change, and on ten in Fe it was 0.55 against 0.35, mostly since P and S were 1.1 and 0.7 eV too strong, with nearly every large change in the right direction. The measured values were about 0.6 of ours, so the error grows with the strength. Four pairs in hcp metals were checked, which is too few for a verdict. Ca and Y in Mg (−0.37 and −0.25 eV) were near the −0.32 and −0.27 that we derived from single boundaries' profiles (Mouhib 2024, whose own value from the peak is about −0.16, and Robson 2016). Co and Cr in Zr were too strong by 1.2 and 0.5 eV, against tracer diffusion's −0.07 and 0 (Corvalán Moya 2007), and the cause is unchecked. In an as-grown Ru film, which needn't be at equilibrium, one impurity that segregates in our calculation wasn't enriched at the boundaries (Wang and co-workers). Nothing checks the deepest site or the added volume, and the clean boundaries' energies, which the reports print, failed a check against hot metals, by threefold in W and Mo.", "properties": {"free energy of segregation to the boundaries": {"bar": "unchecked", "least_change_taken_as_resolved": "0.7 eV"}}, "failed": {"a clean boundary's energy": "an error in a change of 0.60 in the logarithm, against a bar of 0.30 and 0.50 for predicting no change"}}, "limits": "Three ordered boundaries stand for a polycrystal's. The sites fill independently, so solutes neither attract nor repel one another, beyond their own images 5 to 10 Å away. Whether the solute would dissolve or precipitate isn't tested. A site is set aside if the boundary rebuilds around it and stays so without the solute. In the small cell one grain can slide about 1 Å towards a solute. Such sites are kept, and their number is rough. A solute with no preference comes out near −0.05 eV, since the sites that are counted can make several monolayers. The boundaries in Ti, hcp Co and Au include twins or other boundaries of low energy, since some that are more general rebuild in the potential. r²SCAN in the DFT code gives hcp Co a fault of −75 mJ/m², against a measured 27 (Korner 1983), and magnetises Pd, which is held nonmagnetic here. The causes are unchecked. A solute with spin starts from one state in each cell, and no lower one is sought. In test cells of non-magnetic metals, of which only Cu's had a grain boundary, other starts lowered none by more than 0.13 eV, except Co in Au (0.7 eV). At the twist boundaries of Ti and hcp Co, the k-mesh lacks some of the cell's symmetry along its long axis, which the DFT code may warn of. The effect wasn't measured.", "values": [{"property": "volume that one dissolved atom adds", "value": 0.544, "unit": "Å³"}, {"property": "free energy of segregation to the boundaries", "value": -2.774, "unit": "eV"}, {"property": "segregation energy at the deepest site that was calculated", "value": -3.255, "unit": "eV"}], "free_energy_of_segregation_eV_by_kelvin": {"400": -2.908, "500": -2.841, "600": -2.774, "700": -2.706, "800": -2.639, "900": -2.573}, "report": "W is bcc here, with a = 3.169 Å and a bulk modulus of 320 GPa.\nIn the grain, Cl (in place of one W, 5 neighbours at 2.47–2.71 Å and the next at 3.11) changes the volume by +0.54 Å³, or +3% of one W atom's. The learned potential PET-OMat relaxed that cell, and r²SCAN relaxed it further.\nThe energy to move one Cl from the grain to each site, without vibrations, so that a negative one attracts it. The learned potential PET-OMat picked and first relaxed these sites, and r²SCAN in the DFT code relaxed them further wherever its forces asked for that. A site's number names a place in that clean boundary, and is the same for every solute in this metal. Its count can take in other sites that are nearly alike.\n  Σ3(111) tilt, clean 2.58 J/m² at 0 K:\n    -2.47 eV, counted as 5.7 sites/nm² (interstitial, 6 neighbours at 2.27–2.48 Å and the next at 3.24)\n    -1.99 eV, counted as 11.5 sites/nm² (in place of one W, 0.7 Å from site 1, with like sites only 2.49 Å apart, 6 neighbours at 2.35–2.70 Å and the next at 3.28)\n    -1.89 eV, counted as 11.5 sites/nm² (in place of one W, 0.7 Å from site 2, 3 neighbours at 2.48 Å and the next at 2.97)\n  Σ5(310) tilt, clean 2.38 J/m² at 0 K:\n    -2.27 eV, counted as 6.3 sites/nm² (in place of one W, 0.9 Å from site 1, with like sites only 2.57 Å apart, 4 neighbours at 2.35–2.39 Å and the next at 3.24)\n    -2.01 eV, counted as 6.3 sites/nm² (interstitial, 8 neighbours at 2.38–2.85 Å and the next at 3.60)\n    -1.75 eV, counted as 6.3 sites/nm² (in place of one W, 1.0 Å from site 2, 6 neighbours at 2.47–2.95 Å and the next at 3.27)\n  Σ5(210) tilt, clean 2.93 J/m² at 0 K:\n    -3.26 eV, counted as 4.5 sites/nm² (in place of one W, 0.6 Å from site 1, 4 neighbours at 2.42–2.57 Å and the next at 3.00)\n    -3.20 eV, counted as 4.5 sites/nm² (in place of one W, 0.8 Å from site 4, 4 neighbours at 2.37–2.48 Å and the next at 3.14)\n    -3.17 eV, counted as 4.5 sites/nm² (interstitial, 5 neighbours at 2.27–2.47 Å and the next at 2.88)\n    Sites set aside, since the metal stayed rebuilt in the potential once the solute was gone: 5.\nTo the three boundaries together, at 600 K and a quarter of a monolayer, the free energy of segregation is -2.77 eV. It would be -3.07 without the vibrations and thermal expansion, which are the learned potential's, on the structures that it relaxed.", "cells": [{"cell": "clean grain", "k_mesh": [6, 6, 6], "energy_eV": -1330853.9643856292, "stress_GPa": [[0.0317, 0.0, -0.0], [0.0, 0.0317, 0.0], [-0.0, 0.0, 0.0317]], "total_site_moment_bohr_magnetons": 0.0, "start_made_by": "the ideal lattice", "start_angstrom": {"symbols": ["W", "W", "W", "W", "W", "W", "W", "W", "W", "W", "W", "W", "W", "W", "W", "W", "W", "W", "W", "W", "W", "W", "W", "W", "W", "W", "W", "W", "W", "W", "W", "W", "W", "W", "W", "W", "W", "W", "W", "W", "W", "W", "W", "W", "W", "W", "W", "W", "W", "W", "W", "W", "W", "W", "W", "W", "W", "W", "W", "W", "W", "W", "W", "W", "W", "W", "W", "W", "W", "W", "W", "W", "W", "W", "W", "W", "W", "W", "W", "W", "W", "W", "W", "W", "W", "W", "W", "W", "W", "W", "W", "W", "W", "W", "W", "W", "W", "W", "W", "W", "W", "W", "W", "W", "W", "W", "W", "W", "W", "W", "W", "W", "W", "W", "W", "W", "W", "W", "W", "W", "W", "W", "W", "W", "W", "W", "W", "W"], "cell": [[12.6752, 0.0, 0.0], [0.0, 12.6752, 0.0], [0.0, 0.0, 12.6752]], "positions": [[0.0, 0.0, 0.0], [1.5844, 1.5844, 1.5844], [0.0, 0.0, 3.1688], [1.5844, 1.5844, 4.7532], [0.0, 0.0, 6.3376], [1.5844, 1.5844, 7.922], [0.0, 0.0, 9.5064], [1.5844, 1.5844, 11.0908], [0.0, 3.1688, 0.0], [1.5844, 4.7532, 1.5844], [0.0, 3.1688, 3.1688], [1.5844, 4.7532, 4.7532], [0.0, 3.1688, 6.3376], [1.5844, 4.7532, 7.922], [0.0, 3.1688, 9.5064], [1.5844, 4.7532, 11.0908], [0.0, 6.3376, 0.0], [1.5844, 7.922, 1.5844], [0.0, 6.3376, 3.1688], [1.5844, 7.922, 4.7532], [0.0, 6.3376, 6.3376], [1.5844, 7.922, 7.922], [0.0, 6.3376, 9.5064], [1.5844, 7.922, 11.0908], [0.0, 9.5064, 0.0], [1.5844, 11.0908, 1.5844], [0.0, 9.5064, 3.1688], [1.5844, 11.0908, 4.7532], [0.0, 9.5064, 6.3376], [1.5844, 11.0908, 7.922], [0.0, 9.5064, 9.5064], [1.5844, 11.0908, 11.0908], [3.1688, 0.0, 0.0], [4.7532, 1.5844, 1.5844], [3.1688, 0.0, 3.1688], [4.7532, 1.5844, 4.7532], [3.1688, 0.0, 6.3376], [4.7532, 1.5844, 7.922], [3.1688, 0.0, 9.5064], [4.7532, 1.5844, 11.0908], [3.1688, 3.1688, 0.0], [4.7532, 4.7532, 1.5844], [3.1688, 3.1688, 3.1688], [4.7532, 4.7532, 4.7532], [3.1688, 3.1688, 6.3376], [4.7532, 4.7532, 7.922], [3.1688, 3.1688, 9.5064], [4.7532, 4.7532, 11.0908], [3.1688, 6.3376, 0.0], [4.7532, 7.922, 1.5844], [3.1688, 6.3376, 3.1688], [4.7532, 7.922, 4.7532], [3.1688, 6.3376, 6.3376], [4.7532, 7.922, 7.922], [3.1688, 6.3376, 9.5064], [4.7532, 7.922, 11.0908], [3.1688, 9.5064, 0.0], [4.7532, 11.0908, 1.5844], [3.1688, 9.5064, 3.1688], [4.7532, 11.0908, 4.7532], [3.1688, 9.5064, 6.3376], [4.7532, 11.0908, 7.922], [3.1688, 9.5064, 9.5064], [4.7532, 11.0908, 11.0908], [6.3376, 0.0, 0.0], [7.922, 1.5844, 1.5844], [6.3376, 0.0, 3.1688], [7.922, 1.5844, 4.7532], [6.3376, 0.0, 6.3376], [7.922, 1.5844, 7.922], [6.3376, 0.0, 9.5064], [7.922, 1.5844, 11.0908], [6.3376, 3.1688, 0.0], [7.922, 4.7532, 1.5844], [6.3376, 3.1688, 3.1688], [7.922, 4.7532, 4.7532], [6.3376, 3.1688, 6.3376], [7.922, 4.7532, 7.922], [6.3376, 3.1688, 9.5064], [7.922, 4.7532, 11.0908], [6.3376, 6.3376, 0.0], [7.922, 7.922, 1.5844], [6.3376, 6.3376, 3.1688], [7.922, 7.922, 4.7532], [6.3376, 6.3376, 6.3376], [7.922, 7.922, 7.922], [6.3376, 6.3376, 9.5064], [7.922, 7.922, 11.0908], [6.3376, 9.5064, 0.0], [7.922, 11.0908, 1.5844], [6.3376, 9.5064, 3.1688], [7.922, 11.0908, 4.7532], [6.3376, 9.5064, 6.3376], [7.922, 11.0908, 7.922], [6.3376, 9.5064, 9.5064], [7.922, 11.0908, 11.0908], [9.5064, 0.0, 0.0], [11.0908, 1.5844, 1.5844], [9.5064, 0.0, 3.1688], [11.0908, 1.5844, 4.7532], [9.5064, 0.0, 6.3376], [11.0908, 1.5844, 7.922], [9.5064, 0.0, 9.5064], [11.0908, 1.5844, 11.0908], [9.5064, 3.1688, 0.0], [11.0908, 4.7532, 1.5844], [9.5064, 3.1688, 3.1688], [11.0908, 4.7532, 4.7532], [9.5064, 3.1688, 6.3376], [11.0908, 4.7532, 7.922], [9.5064, 3.1688, 9.5064], [11.0908, 4.7532, 11.0908], [9.5064, 6.3376, 0.0], [11.0908, 7.922, 1.5844], [9.5064, 6.3376, 3.1688], [11.0908, 7.922, 4.7532], [9.5064, 6.3376, 6.3376], [11.0908, 7.922, 7.922], [9.5064, 6.3376, 9.5064], [11.0908, 7.922, 11.0908], [9.5064, 9.5064, 0.0], [11.0908, 11.0908, 1.5844], [9.5064, 9.5064, 3.1688], [11.0908, 11.0908, 4.7532], [9.5064, 9.5064, 6.3376], [11.0908, 11.0908, 7.922], [9.5064, 9.5064, 9.5064], [11.0908, 11.0908, 11.0908]]}, "relaxed_by_dft_angstrom": {"symbols": ["W", "W", "W", "W", "W", "W", "W", "W", "W", "W", "W", "W", "W", "W", "W", "W", "W", "W", "W", "W", "W", "W", "W", "W", "W", "W", "W", "W", "W", "W", "W", "W", "W", "W", "W", "W", "W", "W", "W", "W", "W", "W", "W", "W", "W", "W", "W", "W", "W", "W", "W", "W", "W", "W", "W", "W", "W", "W", "W", "W", "W", "W", "W", "W", "W", "W", "W", "W", "W", "W", "W", "W", "W", "W", "W", "W", "W", "W", "W", "W", "W", "W", "W", "W", "W", "W", "W", "W", "W", "W", "W", "W", "W", "W", "W", "W", "W", "W", "W", "W", "W", "W", "W", "W", "W", "W", "W", "W", "W", "W", "W", "W", "W", "W", "W", "W", "W", "W", "W", "W", "W", "W", "W", "W", "W", "W", "W", "W"], "cell": [[12.6752, 0.0, 0.0], [0.0, 12.6752, 0.0], [0.0, 0.0, 12.6752]], "positions": [[-0.0, -0.0, -0.0], [1.5844, 1.5844, 1.5844], [-0.0, -0.0, 3.1688], [1.5844, 1.5844, 4.7532], [-0.0, -0.0, 6.3376], [1.5844, 1.5844, 7.922], [-0.0, -0.0, 9.5064], [1.5844, 1.5844, 11.0908], [-0.0, 3.1688, -0.0], [1.5844, 4.7532, 1.5844], [-0.0, 3.1688, 3.1688], [1.5844, 4.7532, 4.7532], [-0.0, 3.1688, 6.3376], [1.5844, 4.7532, 7.922], [-0.0, 3.1688, 9.5064], [1.5844, 4.7532, 11.0908], [-0.0, 6.3376, -0.0], [1.5844, 7.922, 1.5844], [-0.0, 6.3376, 3.1688], [1.5844, 7.922, 4.7532], [-0.0, 6.3376, 6.3376], [1.5844, 7.922, 7.922], [-0.0, 6.3376, 9.5064], [1.5844, 7.922, 11.0908], [-0.0, 9.5064, -0.0], [1.5844, 11.0908, 1.5844], [-0.0, 9.5064, 3.1688], [1.5844, 11.0908, 4.7532], [-0.0, 9.5064, 6.3376], [1.5844, 11.0908, 7.922], [-0.0, 9.5064, 9.5064], [1.5844, 11.0908, 11.0908], [3.1688, -0.0, -0.0], [4.7532, 1.5844, 1.5844], [3.1688, -0.0, 3.1688], [4.7532, 1.5844, 4.7532], [3.1688, -0.0, 6.3376], [4.7532, 1.5844, 7.922], [3.1688, -0.0, 9.5064], [4.7532, 1.5844, 11.0908], [3.1688, 3.1688, -0.0], [4.7532, 4.7532, 1.5844], [3.1688, 3.1688, 3.1688], [4.7532, 4.7532, 4.7532], [3.1688, 3.1688, 6.3376], [4.7532, 4.7532, 7.922], [3.1688, 3.1688, 9.5064], [4.7532, 4.7532, 11.0908], [3.1688, 6.3376, -0.0], [4.7532, 7.922, 1.5844], [3.1688, 6.3376, 3.1688], [4.7532, 7.922, 4.7532], [3.1688, 6.3376, 6.3376], [4.7532, 7.922, 7.922], [3.1688, 6.3376, 9.5064], [4.7532, 7.922, 11.0908], [3.1688, 9.5064, -0.0], [4.7532, 11.0908, 1.5844], [3.1688, 9.5064, 3.1688], [4.7532, 11.0908, 4.7532], [3.1688, 9.5064, 6.3376], [4.7532, 11.0908, 7.922], [3.1688, 9.5064, 9.5064], [4.7532, 11.0908, 11.0908], [6.3376, -0.0, -0.0], [7.922, 1.5844, 1.5844], [6.3376, -0.0, 3.1688], [7.922, 1.5844, 4.7532], [6.3376, -0.0, 6.3376], [7.922, 1.5844, 7.922], [6.3376, -0.0, 9.5064], [7.922, 1.5844, 11.0908], [6.3376, 3.1688, -0.0], [7.922, 4.7532, 1.5844], [6.3376, 3.1688, 3.1688], [7.922, 4.7532, 4.7532], [6.3376, 3.1688, 6.3376], [7.922, 4.7532, 7.922], [6.3376, 3.1688, 9.5064], [7.922, 4.7532, 11.0908], [6.3376, 6.3376, -0.0], [7.922, 7.922, 1.5844], [6.3376, 6.3376, 3.1688], [7.922, 7.922, 4.7532], [6.3376, 6.3376, 6.3376], [7.922, 7.922, 7.922], [6.3376, 6.3376, 9.5064], [7.922, 7.922, 11.0908], [6.3376, 9.5064, -0.0], [7.922, 11.0908, 1.5844], [6.3376, 9.5064, 3.1688], [7.922, 11.0908, 4.7532], [6.3376, 9.5064, 6.3376], [7.922, 11.0908, 7.922], [6.3376, 9.5064, 9.5064], [7.922, 11.0908, 11.0908], [9.5064, -0.0, -0.0], [11.0908, 1.5844, 1.5844], [9.5064, -0.0, 3.1688], [11.0908, 1.5844, 4.7532], [9.5064, -0.0, 6.3376], [11.0908, 1.5844, 7.922], [9.5064, -0.0, 9.5064], [11.0908, 1.5844, 11.0908], [9.5064, 3.1688, -0.0], [11.0908, 4.7532, 1.5844], [9.5064, 3.1688, 3.1688], [11.0908, 4.7532, 4.7532], [9.5064, 3.1688, 6.3376], [11.0908, 4.7532, 7.922], [9.5064, 3.1688, 9.5064], [11.0908, 4.7532, 11.0908], [9.5064, 6.3376, -0.0], [11.0908, 7.922, 1.5844], [9.5064, 6.3376, 3.1688], [11.0908, 7.922, 4.7532], [9.5064, 6.3376, 6.3376], [11.0908, 7.922, 7.922], [9.5064, 6.3376, 9.5064], [11.0908, 7.922, 11.0908], [9.5064, 9.5064, -0.0], [11.0908, 11.0908, 1.5844], [9.5064, 9.5064, 3.1688], [11.0908, 11.0908, 4.7532], [9.5064, 9.5064, 6.3376], [11.0908, 11.0908, 7.922], [9.5064, 9.5064, 9.5064], [11.0908, 11.0908, 11.0908]]}}, {"cell": "grain with one Cl", "site": "in place of one W, 5 neighbours at 2.47–2.71 Å and the next at 3.11", "energy_from_the_grain_eV": 0.0, "k_mesh": [6, 6, 6], "energy_eV": -1321535.7577735507, "stress_GPa": [[-0.0142, 0.0, -0.0], [0.0, -0.0734, -0.0], [-0.0, -0.0, -0.0734]], "total_site_moment_bohr_magnetons": 0.0, "start_made_by": "relaxation in the learned potential PET-OMat", "start_angstrom": {"symbols": ["Cl", "W", "W", "W", "W", "W", "W", "W", "W", "W", "W", "W", "W", "W", "W", "W", "W", "W", "W", "W", "W", "W", "W", "W", "W", "W", "W", "W", "W", "W", "W", "W", "W", "W", "W", "W", "W", "W", "W", "W", "W", "W", "W", "W", "W", "W", "W", "W", "W", "W", "W", "W", "W", "W", "W", "W", "W", "W", "W", "W", "W", "W", "W", "W", "W", "W", "W", "W", "W", "W", "W", "W", "W", "W", "W", "W", "W", "W", "W", "W", "W", "W", "W", "W", "W", "W", "W", "W", "W", "W", "W", "W", "W", "W", "W", "W", "W", "W", "W", "W", "W", "W", "W", "W", "W", "W", "W", "W", "W", "W", "W", "W", "W", "W", "W", "W", "W", "W", "W", "W", "W", "W", "W", "W", "W", "W", "W", "W"], "cell": [[12.6752, 0.0, 0.0], [0.0, 12.6752, 0.0], [0.0, 0.0, 12.6752]], "positions": [[0.49118, 0.001355, 0.004553], [1.557964, 1.585258, 1.588455], [-0.026559, 0.001355, 3.209084], [1.584333, 1.588355, 4.760386], [-0.002725, 0.001355, 6.342153], [1.584333, 1.588355, 7.92392], [-0.026559, 0.001355, 9.475221], [1.557964, 1.585258, 11.09585], [-0.026559, 3.205887, 0.004553], [1.584333, 4.757188, 1.591552], [-0.001614, 3.166295, 3.169493], [1.580297, 4.753372, 4.75657], [-0.003448, 3.171398, 6.342153], [1.580297, 4.753372, 7.927736], [-0.001614, 3.166295, 9.514813], [1.584333, 4.757188, 11.092754], [-0.002725, 6.338955, 0.004553], [1.584333, 7.920723, 1.591552], [-0.003448, 6.338955, 3.174596], [1.580297, 7.924538, 4.75657], [-0.002185, 6.338955, 6.342153], [1.580297, 7.924538, 7.927736], [-0.003448, 6.338955, 9.50971], [1.584333, 7.920723, 11.092754], [-0.026559, 9.472024, 0.004553], [1.557964, 11.092653, 1.588455], [-0.001614, 9.511615, 3.169493], [1.584333, 11.089556, 4.760386], [-0.003448, 9.506512, 6.342153], [1.584333, 11.089556, 7.92392], [-0.001614, 9.511615, 9.514813], [1.557964, 11.092653, 11.09585], [3.2585, 0.001355, 0.004553], [4.756129, 1.590498, 1.593695], [3.162692, 0.001355, 3.172667], [4.749348, 1.584854, 4.756374], [3.165105, 0.001355, 6.342153], [4.749348, 1.584854, 7.927931], [3.162692, 0.001355, 9.511638], [4.756129, 1.590498, 11.09061], [3.162692, 3.16947, 0.004553], [4.749348, 4.753177, 1.588051], [3.164874, 3.168164, 3.171361], [4.74987, 4.7545, 4.757697], [3.166415, 3.170917, 6.342153], [4.74987, 4.7545, 7.926608], [3.164874, 3.168164, 9.512944], [4.749348, 4.753177, 11.096254], [3.165105, 6.338955, 0.004553], [4.749348, 7.924734, 1.588051], [3.166415, 6.338955, 3.174114], [4.74987, 7.923411, 4.757697], [3.167282, 6.338955, 6.342153], [4.74987, 7.923411, 7.926608], [3.166415, 6.338955, 9.510191], [4.749348, 7.924734, 11.096254], [3.162692, 9.508441, 0.004553], [4.756129, 11.087413, 1.593695], [3.164874, 9.509747, 3.171361], [4.749348, 11.093057, 4.756374], [3.166415, 9.506994, 6.342153], [4.749348, 11.093057, 7.927931], [3.164874, 9.509747, 9.512944], [4.756129, 11.087413, 11.09061], [6.352211, 0.001355, 0.004553], [7.914333, 1.586064, 1.589262], [6.335827, 0.001355, 3.174222], [7.921022, 1.585182, 4.75575], [6.334883, 0.001355, 6.342153], [7.921022, 1.585182, 7.928556], [6.335827, 0.001355, 9.510084], [7.914333, 1.586064, 11.095044], [6.335827, 3.171024, 0.004553], [7.921022, 4.752552, 1.58838], [6.33805, 3.172207, 3.175404], [7.918177, 4.75457, 4.757767], [6.333919, 3.170338, 6.342153], [7.918177, 4.75457, 7.926538], [6.33805, 3.172207, 9.508901], [7.921022, 4.752552, 11.095926], [6.334883, 6.338955, 0.004553], [7.921022, 7.925359, 1.58838], [6.333919, 6.338955, 3.173536], [7.918177, 7.923341, 4.757767], [6.336939, 6.338955, 6.342153], [7.918177, 7.923341, 7.926538], [6.333919, 6.338955, 9.51077], [7.921022, 7.925359, 11.095926], [6.335827, 9.506886, 0.004553], [7.914333, 11.091846, 1.589262], [6.33805, 9.505704, 3.175404], [7.921022, 11.092728, 4.75575], [6.333919, 9.507573, 6.342153], [7.921022, 11.092728, 7.928556], [6.33805, 9.505704, 9.508901], [7.914333, 11.091846, 11.095044], [9.513715, 0.001355, 0.004553], [11.08337, 1.590329, 1.593526], [9.505947, 0.001355, 3.169924], [11.083571, 1.589589, 4.767305], [9.50073, 0.001355, 6.342153], [11.083571, 1.589589, 7.917001], [9.505947, 0.001355, 9.514381], [11.08337, 1.590329, 11.090779], [9.505947, 3.166727, 0.004553], [11.083571, 4.764107, 1.592787], [9.512458, 3.162357, 3.165555], [11.087759, 4.753407, 4.756604], [9.499961, 3.172964, 6.342153], [11.087759, 4.753407, 7.927701], [9.512458, 3.162357, 9.518751], [11.083571, 4.764107, 11.091519], [9.50073, 6.338955, 0.004553], [11.083571, 7.913803, 1.592787], [9.499961, 6.338955, 3.176161], [11.087759, 7.924504, 4.756604], [9.504241, 6.338955, 6.342153], [11.087759, 7.924504, 7.927701], [9.499961, 6.338955, 9.508144], [11.083571, 7.913803, 11.091519], [9.505947, 9.511184, 0.004553], [11.08337, 11.087582, 1.593526], [9.512458, 9.515553, 3.165555], [11.083571, 11.088321, 4.767305], [9.499961, 9.504947, 6.342153], [11.083571, 11.088321, 7.917001], [9.512458, 9.515553, 9.518751], [11.08337, 11.087582, 11.090779]]}, "relaxed_by_dft_angstrom": {"symbols": ["Cl", "W", "W", "W", "W", "W", "W", "W", "W", "W", "W", "W", "W", "W", "W", "W", "W", "W", "W", "W", "W", "W", "W", "W", "W", "W", "W", "W", "W", "W", "W", "W", "W", "W", "W", "W", "W", "W", "W", "W", "W", "W", "W", "W", "W", "W", "W", "W", "W", "W", "W", "W", "W", "W", "W", "W", "W", "W", "W", "W", "W", "W", "W", "W", "W", "W", "W", "W", "W", "W", "W", "W", "W", "W", "W", "W", "W", "W", "W", "W", "W", "W", "W", "W", "W", "W", "W", "W", "W", "W", "W", "W", "W", "W", "W", "W", "W", "W", "W", "W", "W", "W", "W", "W", "W", "W", "W", "W", "W", "W", "W", "W", "W", "W", "W", "W", "W", "W", "W", "W", "W", "W", "W", "W", "W", "W", "W", "W"], "cell": [[12.6752, 0.0, 0.0], [0.0, 12.6752, 0.0], [0.0, 0.0, 12.6752]], "positions": [[0.54278, 0.001355, 0.004553], [1.571981, 1.592206, 1.595404], [-0.036004, 0.001355, 3.211614], [1.583043, 1.588548, 4.761445], [-0.001666, 0.001355, 6.342153], [1.583043, 1.588548, 7.92286], [-0.036004, 0.001355, 9.472692], [1.571981, 1.592206, 11.088902], [-0.036004, 3.208416, 0.004553], [1.583043, 4.758248, 1.591746], [-0.00482, 3.168365, 3.171562], [1.578396, 4.754694, 4.757892], [-0.004679, 3.173385, 6.342153], [1.578396, 4.754694, 7.926414], [-0.00482, 3.168365, 9.512743], [1.583043, 4.758248, 11.09256], [-0.001666, 6.338955, 0.004553], [1.583043, 7.919663, 1.591746], [-0.004679, 6.338955, 3.176583], [1.578396, 7.923216, 4.757892], [-0.002674, 6.338955, 6.342153], [1.578396, 7.923216, 7.926414], [-0.004679, 6.338955, 9.507723], [1.583043, 7.919663, 11.09256], [-0.036004, 9.469494, 0.004553], [1.571981, 11.085704, 1.595404], [-0.00482, 9.509546, 3.171562], [1.583043, 11.089362, 4.761445], [-0.004679, 9.504525, 6.342153], [1.583043, 11.089362, 7.92286], [-0.00482, 9.509546, 9.512743], [1.571981, 11.085704, 11.088902], [3.248023, 0.001355, 0.004553], [4.756553, 1.589214, 1.592411], [3.15844, 0.001355, 3.174658], [4.750169, 1.584701, 4.758033], [3.167213, 0.001355, 6.342153], [4.750169, 1.584701, 7.926273], [3.15844, 0.001355, 9.509648], [4.756553, 1.589214, 11.091894], [3.15844, 3.17146, 0.004553], [4.750169, 4.754835, 1.587898], [3.165938, 3.170701, 3.173898], [4.750752, 4.755075, 4.758273], [3.165528, 3.171727, 6.342153], [4.750752, 4.755075, 7.926033], [3.165938, 3.170701, 9.510407], [4.750169, 4.754835, 11.096407], [3.167213, 6.338955, 0.004553], [4.750169, 7.923075, 1.587898], [3.165528, 6.338955, 3.174924], [4.750752, 7.922835, 4.758273], [3.170849, 6.338955, 6.342153], [4.750752, 7.922835, 7.926033], [3.165528, 6.338955, 9.509381], [4.750169, 7.923075, 11.096407], [3.15844, 9.50645, 0.004553], [4.756553, 11.088697, 1.592411], [3.165938, 9.50721, 3.173898], [4.750169, 11.09321, 4.758033], [3.165528, 9.506184, 6.342153], [4.750169, 11.09321, 7.926273], [3.165938, 9.50721, 9.510407], [4.756553, 11.088697, 11.091894], [6.34962, 0.001355, 0.004553], [7.91558, 1.583849, 1.587046], [6.333947, 0.001355, 3.175001], [7.918923, 1.584201, 4.756305], [6.334666, 0.001355, 6.342153], [7.918923, 1.584201, 7.928001], [6.333947, 0.001355, 9.509305], [7.91558, 1.583849, 11.097259], [6.333947, 3.171803, 0.004553], [7.918923, 4.753107, 1.587398], [6.337995, 3.170793, 3.173991], [7.918173, 4.754926, 4.758124], [6.332598, 3.171961, 6.342153], [7.918173, 4.754926, 7.926182], [6.337995, 3.170793, 9.510315], [7.918923, 4.753107, 11.096907], [6.334666, 6.338955, 0.004553], [7.918923, 7.924804, 1.587398], [6.332598, 6.338955, 3.175158], [7.918173, 7.922984, 4.758124], [6.337641, 6.338955, 6.342153], [7.918173, 7.922984, 7.926182], [6.332598, 6.338955, 9.509147], [7.918923, 7.924804, 11.096907], [6.333947, 9.506107, 0.004553], [7.91558, 11.094062, 1.587046], [6.337995, 9.507117, 3.173991], [7.918923, 11.09371, 4.756305], [6.332598, 9.50595, 6.342153], [7.918923, 11.09371, 7.928001], [6.337995, 9.507117, 9.510315], [7.91558, 11.094062, 11.097259], [9.531989, 0.001355, 0.004553], [11.087974, 1.599357, 1.602555], [9.502476, 0.001355, 3.170392], [11.083714, 1.589052, 4.769344], [9.498997, 0.001355, 6.342153], [11.083714, 1.589052, 7.914962], [9.502476, 0.001355, 9.513913], [11.087974, 1.599357, 11.081751], [9.502476, 3.167195, 0.004553], [11.083714, 4.766146, 1.59225], [9.511001, 3.163571, 3.166768], [11.085776, 4.754864, 4.758061], [9.498502, 3.17232, 6.342153], [11.085776, 4.754864, 7.926244], [9.511001, 3.163571, 9.517538], [11.083714, 4.766146, 11.092056], [9.498997, 6.338955, 0.004553], [11.083714, 7.911764, 1.59225], [9.498502, 6.338955, 3.175518], [11.085776, 7.923047, 4.758061], [9.501882, 6.338955, 6.342153], [11.085776, 7.923047, 7.926244], [9.498502, 6.338955, 9.508788], [11.083714, 7.911764, 11.092056], [9.502476, 9.510716, 0.004553], [11.087974, 11.078553, 1.602555], [9.511001, 9.51434, 3.166768], [11.083714, 11.088859, 4.769344], [9.498502, 9.50559, 6.342153], [11.083714, 11.088859, 7.914962], [9.511001, 9.51434, 9.517538], [11.087974, 11.078553, 11.081751]]}}, {"cell": "clean Σ3(111) tilt boundary", "k_mesh": [5, 5, 2], "energy_eV": -998118.0298213629, "stress_GPa": [[3.2011, 0.0045, -0.0], [0.0045, 3.2063, 0.0], [-0.0, 0.0, 0.6049]], "total_site_moment_bohr_magnetons": 0.0, "start_made_by": "relaxation in the learned potential PET-OMat", "start_angstrom": {"symbols": ["W", "W", "W", "W", "W", "W", "W", "W", "W", "W", "W", "W", "W", "W", "W", "W", "W", "W", "W", "W", "W", "W", "W", "W", "W", "W", "W", "W", "W", "W", "W", "W", "W", "W", "W", "W", "W", "W", "W", "W", "W", "W", "W", "W", "W", "W", "W", "W", "W", "W", "W", "W", "W", "W", "W", "W", "W", "W", "W", "W", "W", "W", "W", "W", "W", "W", "W", "W", "W", "W", "W", "W", "W", "W", "W", "W", "W", "W", "W", "W", "W", "W", "W", "W", "W", "W", "W", "W", "W", "W", "W", "W", "W", "W", "W", "W"], "cell": [[8.96272, -0.0, -0.0], [4.48136, 7.761943, -0.0], [-2.24068, 1.293657, 22.683283]], "positions": [[3.373783, 1.951391, 17.48035], [5.614534, 3.245007, 18.725477], [7.855053, 4.538757, 19.48855], [3.374066, 1.951228, 20.377689], [5.614447, 3.245057, 21.345914], [7.854928, 4.538829, 22.229298], [1.132801, 0.657908, 0.478503], [3.373283, 1.95168, 1.361887], [5.613664, 3.245509, 2.330112], [1.132676, 0.65798, 3.219251], [3.373195, 1.95173, 3.982324], [5.613946, 3.245346, 5.227451], [5.614208, 3.245195, 16.236951], [3.373164, 4.539063, 15.473301], [3.37325, 1.951699, 14.583852], [5.613972, 3.245331, 13.614098], [3.37338, 4.538938, 12.741907], [3.373524, 1.95154, 11.819066], [5.614205, 3.245197, 10.888735], [1.132989, 0.657799, 9.965894], [3.373757, 1.951406, 9.093703], [5.614479, 3.245039, 8.123949], [1.133206, 0.657674, 7.2345], [3.373521, 1.951542, 6.47085], [5.614463, 5.832362, 17.48035], [7.855214, 7.125979, 18.725477], [10.095733, 8.419729, 19.48855], [5.614745, 5.832199, 20.377689], [7.855127, 7.126029, 21.345914], [10.095608, 8.419801, 22.229298], [3.373481, 4.538879, 0.478503], [5.613963, 5.832651, 1.361887], [7.854344, 7.126481, 2.330112], [3.373356, 4.538952, 3.219251], [5.613875, 5.832702, 3.982324], [7.854626, 7.126318, 5.227451], [7.854888, 7.126167, 16.236951], [5.613844, 8.420034, 15.473301], [5.61393, 5.83267, 14.583852], [7.854652, 7.126303, 13.614098], [5.61406, 8.419909, 12.741907], [5.614204, 5.832512, 11.819066], [7.854885, 7.126169, 10.888735], [3.373669, 4.538771, 9.965894], [5.614437, 5.832377, 9.093703], [7.855159, 7.12601, 8.123949], [3.373886, 4.538646, 7.2345], [5.614201, 5.832514, 6.47085], [-1.107577, 1.951391, 17.48035], [1.133174, 3.245007, 18.725477], [3.373693, 4.538757, 19.48855], [-1.107294, 1.951228, 20.377689], [1.133087, 3.245057, 21.345914], [3.373568, 4.538829, 22.229298], [5.614161, 0.657908, 0.478503], [7.854642, 1.95168, 1.361887], [10.095024, 3.245509, 2.330112], [5.614036, 0.65798, 3.219251], [7.854555, 1.95173, 3.982324], [10.095306, 3.245346, 5.227451], [1.132848, 3.245195, 16.236951], [7.854524, 4.539063, 15.473301], [7.85461, 1.951699, 14.583852], [1.132612, 3.245331, 13.614098], [7.85474, 4.538938, 12.741907], [7.854884, 1.95154, 11.819066], [1.132845, 3.245197, 10.888735], [5.614349, 0.657799, 9.965894], [7.855117, 1.951406, 9.093703], [1.133119, 3.245039, 8.123949], [5.614566, 0.657674, 7.2345], [7.854881, 1.951542, 6.47085], [1.133103, 5.832362, 17.48035], [3.373854, 7.125979, 18.725477], [5.614373, 8.419729, 19.48855], [1.133386, 5.832199, 20.377689], [3.373767, 7.126029, 21.345914], [5.614248, 8.419801, 22.229298], [7.854841, 4.538879, 0.478503], [10.095322, 5.832651, 1.361887], [12.335704, 7.126481, 2.330112], [7.854716, 4.538952, 3.219251], [10.095235, 5.832702, 3.982324], [12.335986, 7.126318, 5.227451], [3.373528, 7.126167, 16.236951], [10.095204, 8.420034, 15.473301], [10.09529, 5.83267, 14.583852], [3.373292, 7.126303, 13.614098], [10.09542, 8.419909, 12.741907], [10.095564, 5.832512, 11.819066], [3.373525, 7.126169, 10.888735], [7.855029, 4.538771, 9.965894], [10.095797, 5.832377, 9.093703], [3.373799, 7.12601, 8.123949], [7.855245, 4.538646, 7.2345], [10.095561, 5.832514, 6.47085]]}, "relaxed_by_dft_angstrom": {"symbols": ["W", "W", "W", "W", "W", "W", "W", "W", "W", "W", "W", "W", "W", "W", "W", "W", "W", "W", "W", "W", "W", "W", "W", "W", "W", "W", "W", "W", "W", "W", "W", "W", "W", "W", "W", "W", "W", "W", "W", "W", "W", "W", "W", "W", "W", "W", "W", "W", "W", "W", "W", "W", "W", "W", "W", "W", "W", "W", "W", "W", "W", "W", "W", "W", "W", "W", "W", "W", "W", "W", "W", "W", "W", "W", "W", "W", "W", "W", "W", "W", "W", "W", "W", "W", "W", "W", "W", "W", "W", "W", "W", "W", "W", "W", "W", "W"], "cell": [[8.96272, 0.0, 0.0], [4.48136, 7.761943, 0.0], [-2.24068, 1.293657, 22.683283]], "positions": [[3.37345, 1.951583, 17.48807], [5.614173, 3.245215, 18.728719], [7.8549, 4.538845, 19.471028], [3.373553, 1.951524, 20.388191], [5.614162, 3.245222, 21.335154], [7.854886, 4.538853, 22.244527], [1.132843, 0.657884, 0.463274], [3.373567, 1.951516, 1.372647], [5.614177, 3.245213, 2.31961], [1.132829, 0.657892, 3.236773], [3.373556, 1.951522, 3.979082], [5.61428, 3.245154, 5.219731], [5.614155, 3.245226, 16.237531], [3.373458, 4.538893, 15.479676], [3.373469, 1.951572, 14.577424], [5.614112, 3.245251, 13.626086], [3.373487, 4.538876, 12.730171], [3.373558, 1.951521, 11.828872], [5.614171, 3.245217, 10.878929], [1.132883, 0.657861, 9.97763], [3.373617, 1.951486, 9.081715], [5.614261, 3.245165, 8.130377], [1.132911, 0.657844, 7.228125], [3.373575, 1.951511, 6.47027], [5.61413, 5.832555, 17.48807], [7.854853, 7.126187, 18.728719], [10.09558, 8.419817, 19.471028], [5.614233, 5.832495, 20.388191], [7.854842, 7.126193, 21.335154], [10.095566, 8.419825, 22.244527], [3.373523, 4.538855, 0.463274], [5.614247, 5.832487, 1.372647], [7.854857, 7.126185, 2.31961], [3.373509, 4.538863, 3.236773], [5.614236, 5.832494, 3.979082], [7.85496, 7.126125, 5.219731], [7.854835, 7.126198, 16.237531], [5.614138, 8.419864, 15.479676], [5.614149, 5.832544, 14.577424], [7.854792, 7.126222, 13.626086], [5.614167, 8.419848, 12.730171], [5.614238, 5.832492, 11.828872], [7.854851, 7.126188, 10.878929], [3.373563, 4.538832, 9.97763], [5.614297, 5.832458, 9.081715], [7.854941, 7.126136, 8.130377], [3.373591, 4.538816, 7.228125], [5.614255, 5.832483, 6.47027], [-1.10791, 1.951583, 17.48807], [1.132813, 3.245215, 18.728719], [3.37354, 4.538845, 19.471028], [-1.107807, 1.951524, 20.388191], [1.132802, 3.245222, 21.335154], [3.373526, 4.538853, 22.244527], [5.614203, 0.657884, 0.463274], [7.854927, 1.951516, 1.372647], [10.095537, 3.245213, 2.31961], [5.614189, 0.657892, 3.236773], [7.854916, 1.951522, 3.979082], [10.09564, 3.245154, 5.219731], [1.132795, 3.245226, 16.237531], [7.854818, 4.538893, 15.479676], [7.854829, 1.951572, 14.577424], [1.132752, 3.245251, 13.626086], [7.854847, 4.538876, 12.730171], [7.854918, 1.951521, 11.828872], [1.132811, 3.245217, 10.878929], [5.614243, 0.657861, 9.97763], [7.854977, 1.951486, 9.081715], [1.132901, 3.245165, 8.130377], [5.614271, 0.657844, 7.228125], [7.854935, 1.951511, 6.47027], [1.13277, 5.832555, 17.48807], [3.373493, 7.126187, 18.728719], [5.61422, 8.419817, 19.471028], [1.132873, 5.832495, 20.388191], [3.373482, 7.126193, 21.335154], [5.614206, 8.419825, 22.244527], [7.854883, 4.538855, 0.463274], [10.095607, 5.832487, 1.372647], [12.336217, 7.126185, 2.31961], [7.854869, 4.538863, 3.236773], [10.095596, 5.832494, 3.979082], [12.33632, 7.126125, 5.219731], [3.373475, 7.126198, 16.237531], [10.095498, 8.419864, 15.479676], [10.095509, 5.832544, 14.577424], [3.373432, 7.126222, 13.626086], [10.095527, 8.419848, 12.730171], [10.095598, 5.832492, 11.828872], [3.373491, 7.126188, 10.878929], [7.854923, 4.538832, 9.97763], [10.095657, 5.832458, 9.081715], [3.373581, 7.126136, 8.130377], [7.854951, 4.538816, 7.228125], [10.095615, 5.832483, 6.47027]]}}, {"cell": "Σ3(111) tilt boundary with one Cl", "site": "interstitial, 6 neighbours at 2.27–2.48 Å and the next at 3.24", "energy_from_the_grain_eV": -2.471, "k_mesh": [5, 5, 2], "energy_eV": -999199.5141061635, "stress_GPa": [[1.2652, 0.0654, -0.0174], [0.0654, 1.3819, 0.0177], [-0.0174, 0.0177, -1.9895]], "total_site_moment_bohr_magnetons": 0.0, "start_made_by": "relaxation in the learned potential PET-OMat", "start_angstrom": {"symbols": ["W", "W", "W", "W", "W", "W", "W", "W", "W", "W", "W", "W", "W", "W", "W", "W", "W", "W", "W", "W", "W", "W", "W", "W", "W", "W", "W", "W", "W", "W", "W", "W", "W", "W", "W", "W", "W", "W", "W", "W", "W", "W", "W", "W", "W", "W", "W", "W", "W", "W", "W", "W", "W", "W", "W", "W", "W", "W", "W", "W", "W", "W", "W", "W", "W", "W", "W", "W", "W", "W", "W", "W", "W", "W", "W", "W", "W", "W", "W", "W", "W", "W", "W", "W", "W", "W", "W", "W", "W", "W", "W", "W", "W", "W", "W", "W", "Cl"], "cell": [[8.96272, 0.0, 0.0], [4.48136, 7.761943, 0.0], [-2.24068, 1.293657, 22.683283]], "positions": [[3.377319, 1.961511, 17.488161], [5.61771, 3.256727, 18.724059], [7.856526, 4.549681, 19.455087], [3.375995, 1.961878, 20.369933], [5.616275, 3.256166, 21.316087], [7.854404, 4.548183, 22.217541], [1.133225, 0.666527, 0.433256], [3.372717, 1.961365, 1.339553], [5.624176, 3.247971, 2.274174], [1.119147, 0.667678, 3.202828], [3.370978, 1.927494, 3.955277], [5.614319, 3.254087, 5.225172], [5.618855, 3.255308, 16.243926], [3.377909, 4.54929, 15.49863], [3.377832, 1.96097, 14.597915], [5.619376, 3.25478, 13.647949], [3.378156, 4.548706, 12.763922], [3.377878, 1.957985, 11.859675], [5.623413, 3.25324, 10.918984], [1.137034, 0.667285, 10.015333], [3.376467, 1.96269, 9.124201], [5.627512, 3.250137, 8.186562], [1.122477, 0.669564, 7.269322], [3.37443, 1.931811, 6.504701], [5.618243, 5.842877, 17.488644], [7.856476, 7.137986, 18.723454], [10.098019, 8.432343, 19.453969], [5.616788, 5.843181, 20.371523], [7.852715, 7.138172, 21.316156], [10.097345, 8.43225, 22.21525], [3.379702, 4.549596, 0.386454], [5.627388, 5.847217, 1.337485], [7.848889, 7.138629, 2.295688], [3.459061, 4.571303, 3.082012], [5.643426, 5.856072, 3.969603], [7.843243, 7.132623, 5.222215], [7.85911, 7.136671, 16.242788], [5.61848, 8.430397, 15.495473], [5.618866, 5.842455, 14.598428], [7.85941, 7.136155, 13.645391], [5.619378, 8.429607, 12.755353], [5.622776, 5.843978, 11.861049], [7.860646, 7.136559, 10.907443], [3.383568, 4.550323, 10.060851], [5.631286, 5.848432, 9.125696], [7.853147, 7.140523, 8.162217], [3.465513, 4.574266, 7.389873], [5.64731, 5.859009, 6.487308], [-1.10397, 1.961819, 17.488346], [1.135378, 3.255224, 18.723651], [3.377097, 4.549507, 19.45278], [-1.105401, 1.962022, 20.371497], [1.134069, 3.251685, 21.31577], [3.378949, 4.54697, 22.211596], [5.612372, 0.666359, 0.434974], [7.85226, 1.957673, 1.345209], [10.090376, 3.250533, 2.271842], [5.589238, 0.659307, 3.21287], [7.790899, 1.932378, 3.960717], [9.848545, 2.950718, 5.220336], [1.136478, 3.255529, 16.243214], [7.859052, 4.54923, 15.495354], [7.85969, 1.961384, 14.597001], [1.13691, 3.254853, 13.646145], [7.859969, 4.549069, 12.755372], [7.860093, 1.961716, 11.859408], [1.134976, 3.254365, 10.912198], [5.615682, 0.667006, 10.014002], [7.855882, 1.958417, 9.118427], [1.131526, 3.252382, 8.186851], [5.5918, 0.66055, 7.260871], [7.792293, 1.933504, 6.49948], [1.13621, 5.842828, 17.485829], [3.377506, 7.138268, 18.723088], [5.616642, 8.43115, 19.455832], [1.134928, 5.843095, 20.360423], [3.37971, 7.138727, 21.314308], [5.616648, 8.430141, 22.223628], [7.856015, 4.549664, 0.438515], [10.097418, 5.841627, 1.340371], [12.33323, 7.143711, 2.279291], [7.851371, 4.538421, 3.216524], [10.049212, 5.869351, 3.934882], [12.399604, 7.232538, 5.224243], [3.377433, 7.1373, 16.243293], [10.099863, 8.430513, 15.495488], [10.099683, 5.842292, 14.597488], [3.37805, 7.13687, 13.646847], [10.100285, 8.429463, 12.756522], [10.097148, 5.843384, 11.859468], [3.378627, 7.139079, 10.915077], [7.859637, 4.550551, 10.01028], [10.101583, 5.842285, 9.123367], [3.374801, 7.14516, 8.181214], [7.85492, 4.540423, 7.256428], [10.055138, 5.87064, 6.524938], [2.63138, 4.463705, 5.230834]]}, "relaxed_by_dft_angstrom": {"symbols": ["W", "W", "W", "W", "W", "W", "W", "W", "W", "W", "W", "W", "W", "W", "W", "W", "W", "W", "W", "W", "W", "W", "W", "W", "W", "W", "W", "W", "W", "W", "W", "W", "W", "W", "W", "W", "W", "W", "W", "W", "W", "W", "W", "W", "W", "W", "W", "W", "W", "W", "W", "W", "W", "W", "W", "W", "W", "W", "W", "W", "W", "W", "W", "W", "W", "W", "W", "W", "W", "W", "W", "W", "W", "W", "W", "W", "W", "W", "W", "W", "W", "W", "W", "W", "W", "W", "W", "W", "W", "W", "W", "W", "W", "W", "W", "W", "Cl"], "cell": [[8.96272, 0.0, 0.0], [4.48136, 7.761943, 0.0], [-2.24068, 1.293657, 22.683283]], "positions": [[3.374418, 1.955095, 17.488189], [5.6156, 3.246773, 18.722532], [7.856055, 4.53934, 19.454259], [3.374547, 1.951678, 20.36423], [5.617174, 3.246018, 21.319649], [7.85472, 4.538722, 22.210556], [1.132359, 0.660203, 0.437059], [3.374475, 1.957009, 1.336531], [5.63131, 3.238041, 2.271903], [1.132858, 0.659965, 3.195448], [3.38722, 1.913534, 3.96614], [5.589063, 3.260862, 5.226504], [5.613708, 3.250119, 16.244991], [3.37273, 4.544026, 15.506403], [3.371648, 1.957484, 14.60362], [5.613562, 3.250223, 13.64866], [3.372053, 4.544306, 12.76855], [3.372564, 1.953637, 11.859569], [5.619064, 3.247106, 10.92109], [1.130241, 0.663589, 10.013762], [3.371296, 1.959881, 9.126359], [5.629274, 3.241167, 8.188442], [1.130276, 0.663097, 7.269739], [3.385635, 1.915625, 6.492719], [5.614582, 5.835182, 17.488445], [7.857322, 7.126962, 18.714051], [10.0978, 8.422203, 19.454212], [5.616669, 5.835038, 20.364658], [7.853449, 7.129299, 21.311674], [10.097684, 8.423648, 22.210502], [3.379203, 4.538178, 0.394265], [5.612883, 5.832753, 1.336544], [7.84621, 7.133063, 2.272892], [3.432152, 4.51251, 3.08724], [5.653851, 5.843407, 3.967148], [7.819774, 7.146957, 5.226816], [7.8527, 7.13224, 16.23856], [5.612233, 8.425599, 15.502467], [5.612321, 5.838228, 14.603677], [7.852518, 7.132104, 13.646563], [5.613678, 8.424769, 12.7596], [5.615998, 5.83912, 11.859547], [7.854465, 7.130974, 10.913313], [3.376157, 4.542142, 10.055006], [5.610659, 5.837127, 9.126355], [7.844089, 7.136209, 8.186261], [3.432169, 4.514344, 7.376422], [5.652497, 5.846004, 6.491501], [-1.108865, 1.955614, 17.486704], [1.135063, 3.246616, 18.718215], [3.376221, 4.539691, 19.455065], [-1.104899, 1.952106, 20.365188], [1.134339, 3.242107, 21.314684], [3.380428, 4.537322, 22.207664], [5.61462, 0.658104, 0.437124], [7.854599, 1.953514, 1.346809], [10.084186, 3.243735, 2.276852], [5.608032, 0.664693, 3.202391], [7.853574, 1.949911, 3.979049], [10.020852, 3.133283, 5.22162], [1.129759, 3.250251, 16.24358], [7.853723, 4.544805, 15.499763], [7.853302, 1.9573, 14.600842], [1.131379, 3.249394, 13.647772], [7.853703, 4.544994, 12.76159], [7.854966, 1.956217, 11.856501], [1.128923, 3.249352, 10.918611], [5.611518, 0.661712, 10.013292], [7.85359, 1.956096, 9.118486], [1.119316, 3.245866, 8.18174], [5.605519, 0.666355, 7.268114], [7.848371, 1.954421, 6.485275], [1.130558, 5.837381, 17.485235], [3.375455, 7.126887, 18.718212], [5.616115, 8.421071, 19.448612], [1.13424, 5.833867, 20.355036], [3.379037, 7.129861, 21.314652], [5.616192, 8.420991, 22.215624], [7.856928, 4.541707, 0.437631], [10.103801, 5.83024, 1.335878], [12.333843, 7.140176, 2.277689], [7.849072, 4.54185, 3.204155], [9.991828, 5.897602, 3.926053], [12.3847, 7.233512, 5.222194], [3.371635, 7.133459, 16.243576], [10.093803, 8.424794, 15.499541], [10.094567, 5.837815, 14.604047], [3.373181, 7.132288, 13.64775], [10.09367, 8.424837, 12.761873], [10.091236, 5.839585, 11.86219], [3.372015, 7.134367, 10.918587], [7.854146, 4.545782, 10.012805], [10.101875, 5.833411, 9.128013], [3.369887, 7.143967, 8.180778], [7.847946, 4.545876, 7.266516], [9.992081, 5.899143, 6.534824], [2.763179, 4.845558, 5.229636]]}}, {"cell": "Σ3(111) tilt boundary with one Cl", "site": "in place of one W, 0.7 Å from site 1, with like sites only 2.49 Å apart, 6 neighbours at 2.35–2.70 Å and the next at 3.28", "energy_from_the_grain_eV": -1.993, "k_mesh": [5, 5, 2], "energy_eV": -988801.794142625, "stress_GPa": [[3.3202, -0.0009, 0.005], [-0.0009, 2.9881, 0.3775], [0.005, 0.3775, 1.9903]], "total_site_moment_bohr_magnetons": 0.0, "start_made_by": "relaxation in the learned potential PET-OMat", "start_angstrom": {"symbols": ["W", "W", "W", "W", "W", "W", "W", "W", "W", "W", "W", "W", "W", "W", "W", "W", "W", "W", "W", "W", "W", "W", "W", "W", "W", "W", "W", "W", "W", "W", "W", "W", "W", "W", "W", "W", "W", "W", "W", "W", "W", "W", "W", "W", "W", "W", "W", "Cl", "W", "W", "W", "W", "W", "W", "W", "W", "W", "W", "W", "W", "W", "W", "W", "W", "W", "W", "W", "W", "W", "W", "W", "W", "W", "W", "W", "W", "W", "W", "W", "W", "W", "W", "W", "W", "W", "W", "W", "W", "W", "W", "W", "W", "W", "W", "W", "W"], "cell": [[8.96272, 0.0, 0.0], [4.48136, 7.761943, 0.0], [-2.24068, 1.293657, 22.683283]], "positions": [[3.375172, 1.965083, 17.493622], [5.619353, 3.302156, 18.737949], [7.859327, 4.598477, 19.483852], [3.377931, 2.013611, 20.400629], [5.618972, 3.309831, 21.347643], [7.859164, 4.604495, 22.261073], [1.137136, 0.72291, 0.480886], [3.374279, 2.02078, 1.386389], [5.618922, 3.334289, 2.343734], [1.137028, 0.715208, 3.286352], [3.377915, 2.009958, 3.987295], [5.618122, 3.129201, 5.162737], [5.612558, 3.218607, 16.243215], [3.37173, 4.510122, 15.479611], [3.370663, 1.91772, 14.578106], [5.612181, 3.214047, 13.627767], [3.373577, 4.502683, 12.723081], [3.371581, 1.912651, 11.826529], [5.612434, 3.201813, 10.886525], [1.130816, 0.608281, 9.956372], [3.360863, 1.907025, 9.084857], [5.612372, 3.136761, 8.199364], [1.131255, 0.594332, 7.16692], [3.367076, 1.925152, 6.483899], [5.615859, 5.84628, 17.494937], [7.859578, 7.182021, 18.737267], [10.100468, 8.478537, 19.483733], [5.61788, 5.895251, 20.40625], [7.859121, 7.188861, 21.348533], [10.102927, 8.48289, 22.262434], [3.382823, 4.607303, 0.486397], [5.618715, 5.906014, 1.428456], [7.847999, 7.189301, 2.332763], [3.397164, 4.624321, 3.284334], [5.622848, 5.978313, 4.15976], [7.934087, 7.198449, 5.186491], [7.853166, 7.099004, 16.242511], [5.612344, 8.389678, 15.480042], [5.612247, 5.799444, 14.576072], [7.849052, 7.089233, 13.62325], [5.612238, 8.380452, 12.720332], [5.612207, 5.792559, 11.796295], [7.855101, 7.08642, 10.877007], [3.372464, 4.503668, 9.958299], [5.611759, 5.811646, 9.03945], [7.84512, 7.102225, 8.117489], [3.387522, 4.53223, 7.216539], [5.602021, 5.167665, 6.363286], [-1.105735, 1.964791, 17.49438], [1.136908, 3.302242, 18.737007], [3.377814, 4.598883, 19.484561], [-1.103212, 2.012592, 20.40496], [1.136552, 3.309813, 21.347576], [3.377751, 4.60827, 22.264006], [5.618862, 0.724984, 0.470995], [7.862695, 2.020923, 1.386553], [10.099755, 3.31753, 2.341478], [5.618409, 0.717177, 3.218247], [7.858432, 2.008817, 3.98779], [10.097096, 3.261419, 5.202296], [1.13123, 3.218418, 16.241676], [7.853182, 4.509864, 15.479306], [7.853983, 1.917602, 14.578106], [1.130819, 3.209237, 13.623075], [7.851002, 4.502654, 12.722763], [7.852831, 1.912594, 11.826415], [1.130729, 3.204837, 10.866812], [5.611893, 0.604464, 9.973785], [7.863573, 1.907148, 9.084527], [1.129324, 3.186849, 8.116758], [5.612549, 0.617365, 7.227571], [7.858597, 1.92433, 6.483739], [1.135016, 5.845965, 17.49446], [3.378063, 7.182493, 18.740247], [5.618071, 8.478618, 19.483644], [1.138166, 5.895145, 20.406256], [3.377743, 7.189457, 21.356816], [5.615674, 8.483022, 22.262456], [7.85416, 4.607324, 0.48627], [10.099793, 5.89336, 1.385942], [12.353029, 7.188802, 2.333119], [7.840029, 4.624503, 3.285318], [10.100694, 5.901157, 3.990935], [12.263606, 7.19598, 5.186305], [3.372064, 7.099069, 16.244284], [10.094007, 8.389792, 15.481295], [10.093759, 5.798348, 14.576512], [3.375516, 7.08916, 13.624002], [10.093776, 8.38244, 12.732445], [10.093594, 5.792147, 11.825068], [3.368937, 7.086542, 10.877276], [7.851528, 4.504368, 9.957084], [10.093341, 5.787931, 9.080348], [3.378245, 7.102609, 8.118504], [7.832424, 4.532654, 7.214476], [10.092899, 5.783519, 6.48543]]}, "relaxed_by_dft_angstrom": {"symbols": ["W", "W", "W", "W", "W", "W", "W", "W", "W", "W", "W", "W", "W", "W", "W", "W", "W", "W", "W", "W", "W", "W", "W", "W", "W", "W", "W", "W", "W", "W", "W", "W", "W", "W", "W", "W", "W", "W", "W", "W", "W", "W", "W", "W", "W", "W", "W", "Cl", "W", "W", "W", "W", "W", "W", "W", "W", "W", "W", "W", "W", "W", "W", "W", "W", "W", "W", "W", "W", "W", "W", "W", "W", "W", "W", "W", "W", "W", "W", "W", "W", "W", "W", "W", "W", "W", "W", "W", "W", "W", "W", "W", "W", "W", "W", "W", "W"], "cell": [[8.96272, 0.0, 0.0], [4.48136, 7.761943, 0.0], [-2.24068, 1.293657, 22.683283]], "positions": [[3.376008, 1.965134, 17.490768], [5.620072, 3.315317, 18.737871], [7.858294, 4.608789, 19.489657], [3.377393, 2.028722, 20.402716], [5.616924, 3.320213, 21.351918], [7.858629, 4.618876, 22.263677], [1.136868, 0.735019, 0.486577], [3.372021, 2.033294, 1.388931], [5.618447, 3.359167, 2.352646], [1.136769, 0.733614, 3.306384], [3.378123, 2.038693, 3.99104], [5.615835, 3.120721, 5.162572], [5.611609, 3.205495, 16.241321], [3.371322, 4.500975, 15.475034], [3.370426, 1.905892, 14.572528], [5.612818, 3.207419, 13.619701], [3.372017, 4.492127, 12.721694], [3.370752, 1.903466, 11.821502], [5.612489, 3.19041, 10.880178], [1.1312, 0.59493, 9.949779], [3.359298, 1.894566, 9.078617], [5.612642, 3.113518, 8.178121], [1.131242, 0.563015, 7.151905], [3.35621, 1.906233, 6.480547], [5.614821, 5.84769, 17.489568], [7.858371, 7.197401, 18.737109], [10.100362, 8.48874, 19.492719], [5.616186, 5.909205, 20.406862], [7.858574, 7.201656, 21.353906], [10.102607, 8.496159, 22.266685], [3.3844, 4.622675, 0.491777], [5.618294, 5.927156, 1.442589], [7.839831, 7.202323, 2.348469], [3.389452, 4.635114, 3.287312], [5.619186, 5.972418, 4.230444], [7.938394, 7.209344, 5.173374], [7.854486, 7.086489, 16.24061], [5.612927, 8.380411, 15.478708], [5.612587, 5.788346, 14.570657], [7.848752, 7.080411, 13.615641], [5.612571, 8.371735, 12.715052], [5.612631, 5.78154, 11.793513], [7.855628, 7.072223, 10.865406], [3.375547, 4.492989, 9.953078], [5.612624, 5.79594, 9.036149], [7.850401, 7.092449, 8.103351], [3.386002, 4.519787, 7.191587], [5.609289, 5.123193, 6.42312], [-1.108251, 1.965529, 17.492305], [1.134669, 3.314785, 18.738094], [3.37748, 4.609754, 19.489183], [-1.10374, 2.027223, 20.40972], [1.137632, 3.320246, 21.352229], [3.377613, 4.623312, 22.268856], [5.618106, 0.739864, 0.481196], [7.86424, 2.033332, 1.389203], [10.099423, 3.333157, 2.33308], [5.61798, 0.736904, 3.209338], [7.858043, 2.037956, 3.990916], [10.097207, 3.284837, 5.227089], [1.132593, 3.205818, 16.242115], [7.854478, 4.500349, 15.475876], [7.854841, 1.905707, 14.572695], [1.131198, 3.200651, 13.61843], [7.853198, 4.492025, 12.721752], [7.854422, 1.90394, 11.821388], [1.131134, 3.193954, 10.86636], [5.612488, 0.596718, 9.966457], [7.865932, 1.894612, 9.078631], [1.130579, 3.16956, 8.12962], [5.613089, 0.60772, 7.233035], [7.869317, 1.906214, 6.480297], [1.134524, 5.850088, 17.493675], [3.377196, 7.198746, 18.73782], [5.616568, 8.488777, 19.492156], [1.138543, 5.908701, 20.407479], [3.377296, 7.199216, 21.365219], [5.615007, 8.496057, 22.26669], [7.851907, 4.622798, 0.491648], [10.099325, 5.90638, 1.389284], [12.359716, 7.202287, 2.348418], [7.846772, 4.63503, 3.288841], [10.099989, 5.918737, 3.99173], [12.25744, 7.208299, 5.17291], [3.37141, 7.08612, 16.241332], [10.094408, 8.380967, 15.471443], [10.094006, 5.786517, 14.572176], [3.37667, 7.080616, 13.614726], [10.094047, 8.370124, 12.727022], [10.093821, 5.780857, 11.817829], [3.369501, 7.072279, 10.865598], [7.849232, 4.493038, 9.952646], [10.093954, 5.772924, 9.072171], [3.374931, 7.092517, 8.103191], [7.83889, 4.520103, 7.189803], [10.094155, 5.777825, 6.478164]]}}, {"cell": "Σ3(111) tilt boundary with one Cl", "site": "in place of one W, 0.7 Å from site 2, 3 neighbours at 2.48 Å and the next at 2.97", "energy_from_the_grain_eV": -1.893, "k_mesh": [5, 5, 2], "energy_eV": -988801.7159657662, "stress_GPa": [[3.3033, 0.0015, 0.0015], [0.0015, 3.305, -0.0009], [0.0015, -0.0009, 0.4493]], "total_site_moment_bohr_magnetons": 0.0, "start_made_by": "relaxation in the learned potential PET-OMat", "start_angstrom": {"symbols": ["W", "W", "W", "W", "W", "W", "W", "W", "W", "W", "W", "W", "W", "W", "W", "W", "W", "W", "W", "W", "W", "W", "W", "W", "W", "W", "W", "W", "W", "W", "W", "W", "W", "W", "W", "W", "W", "W", "W", "W", "W", "W", "W", "W", "W", "W", "W", "W", "W", "W", "W", "W", "W", "W", "W", "W", "W", "W", "W", "W", "W", "W", "W", "W", "W", "W", "W", "W", "W", "W", "Cl", "W", "W", "W", "W", "W", "W", "W", "W", "W", "W", "W", "W", "W", "W", "W", "W", "W", "W", "W", "W", "W", "W", "W", "W", "W"], "cell": [[8.96272, 0.0, 0.0], [4.48136, 7.761943, 0.0], [-2.24068, 1.293657, 22.683283]], "positions": [[3.374748, 1.955275, 17.498889], [5.614905, 3.24922, 18.741325], [7.855382, 4.543008, 19.48272], [3.374409, 1.955472, 20.401977], [5.614139, 3.248955, 21.348657], [7.855688, 4.542831, 22.256919], [1.133749, 0.662978, 0.472125], [3.372329, 1.956673, 1.391234], [5.61511, 3.241872, 2.330939], [1.133647, 0.663953, 3.235067], [3.350487, 1.969282, 4.024866], [5.615839, 3.344583, 5.199569], [5.614958, 3.249659, 16.249444], [3.374598, 4.542849, 15.490618], [3.377283, 1.953811, 14.590557], [5.615331, 3.248797, 13.634806], [3.373171, 4.541552, 12.740896], [3.370793, 1.95756, 11.849035], [5.615378, 3.253076, 10.8882], [1.133648, 0.669845, 9.990935], [3.379272, 1.952662, 9.119474], [5.615449, 3.280646, 8.155782], [1.133891, 0.681978, 7.217382], [3.480911, 1.893983, 6.535629], [5.615646, 5.836122, 17.497737], [7.855597, 7.130213, 18.741325], [10.095871, 8.42409, 19.482794], [5.61532, 5.836309, 20.400695], [7.855445, 7.131009, 21.348657], [10.094993, 8.424598, 22.256676], [3.373411, 4.542186, 0.472125], [5.61493, 5.836534, 1.375835], [7.862063, 7.13371, 2.330939], [3.372516, 4.541786, 3.235067], [5.614817, 5.8366, 3.982862], [7.773478, 7.081723, 5.199569], [7.855244, 7.129948, 16.249444], [5.615128, 8.423562, 15.490618], [5.615443, 5.836239, 14.586274], [7.856178, 7.130056, 13.634806], [5.615539, 8.425447, 12.740896], [5.615508, 5.8362, 11.831843], [7.852495, 7.127876, 10.8882], [3.367413, 4.53884, 9.990935], [5.615682, 5.8361, 9.079143], [7.828654, 7.11403, 8.155782], [3.357026, 4.532562, 7.217382], [5.614221, 5.836944, 6.476209], [-1.106334, 1.955386, 17.498151], [1.13372, 3.249133, 18.741291], [3.374134, 4.542728, 19.482778], [-1.10703, 1.955784, 20.400694], [1.134008, 3.248968, 21.348552], [3.374362, 4.541268, 22.256598], [5.614944, 0.661898, 0.47991], [7.857518, 1.956508, 1.391479], [10.096476, 3.249112, 2.334258], [5.614909, 0.661919, 3.238428], [7.881257, 1.969413, 4.024973], [10.096924, 3.248854, 5.214917], [1.13357, 3.24922, 16.249396], [7.855423, 4.542985, 15.490783], [7.853585, 1.953954, 14.590268], [1.133978, 3.248985, 13.636966], [7.857843, 4.541589, 12.740917], [7.860211, 1.95745, 11.848849], [1.134037, 3.24895, 10.875226], [5.614997, 0.661867, 10.00658], [7.850185, 1.95253, 9.119003], [1.133809, 3.249083, 8.076307], [5.61538, 0.661644, 6.527759], [7.751232, 1.895415, 6.535094], [1.134111, 5.835951, 17.498151], [3.374383, 7.130115, 18.7396], [5.615, 8.424023, 19.482778], [1.133419, 5.836354, 20.400694], [3.374075, 7.130292, 21.343432], [5.616379, 8.424556, 22.256598], [7.856745, 4.542222, 0.472127], [10.096425, 5.83441, 1.391479], [12.330795, 7.133757, 2.331076], [7.85716, 4.541982, 3.234575], [10.097118, 5.807399, 4.024973], [12.418231, 7.083276, 5.201029], [3.37465, 7.129961, 16.24823], [10.09624, 8.423878, 15.494151], [10.09667, 5.839093, 14.590268], [3.374384, 7.130114, 13.634232], [10.096792, 8.423559, 12.723672], [10.096957, 5.831607, 11.848849], [3.378252, 7.127881, 10.887844], [7.863104, 4.53855, 9.991446], [10.096203, 5.842748, 9.119003], [3.401027, 7.114732, 8.154692], [7.87312, 4.532768, 7.217179], [10.096191, 5.957003, 6.535094]]}, "relaxed_by_dft_angstrom": {"symbols": ["W", "W", "W", "W", "W", "W", "W", "W", "W", "W", "W", "W", "W", "W", "W", "W", "W", "W", "W", "W", "W", "W", "W", "W", "W", "W", "W", "W", "W", "W", "W", "W", "W", "W", "W", "W", "W", "W", "W", "W", "W", "W", "W", "W", "W", "W", "W", "W", "W", "W", "W", "W", "W", "W", "W", "W", "W", "W", "W", "W", "W", "W", "W", "W", "W", "W", "W", "W", "W", "W", "Cl", "W", "W", "W", "W", "W", "W", "W", "W", "W", "W", "W", "W", "W", "W", "W", "W", "W", "W", "W", "W", "W", "W", "W", "W", "W"], "cell": [[8.96272, 0.0, 0.0], [4.48136, 7.761943, 0.0], [-2.24068, 1.293657, 22.683283]], "positions": [[3.373558, 1.955962, 17.494481], [5.615018, 3.247044, 18.740451], [7.855243, 4.543089, 19.479543], [3.374004, 1.955705, 20.39584], [5.615333, 3.249272, 21.349282], [7.855583, 4.542893, 22.248143], [1.134166, 0.663785, 0.470439], [3.372987, 1.956292, 1.382501], [5.615282, 3.239817, 2.331781], [1.13387, 0.657173, 3.212665], [3.35088, 1.969056, 4.019184], [5.615073, 3.322892, 5.222198], [5.615246, 3.254144, 16.252321], [3.374877, 4.542671, 15.491943], [3.379169, 1.952723, 14.59622], [5.615096, 3.250442, 13.637335], [3.370675, 4.540548, 12.749156], [3.372236, 1.956726, 11.848827], [5.615029, 3.254581, 10.89984], [1.133688, 0.67832, 9.995844], [3.385559, 1.949034, 9.118582], [5.61498, 3.30441, 8.164148], [1.133693, 0.675151, 7.234969], [3.463335, 1.90413, 6.529916], [5.615316, 5.836312, 17.491093], [7.857539, 7.131203, 18.740451], [10.095696, 8.424192, 19.48413], [5.615531, 5.836187, 20.391427], [7.855766, 7.129817, 21.349282], [10.095378, 8.424375, 22.247973], [3.372921, 4.541422, 0.470439], [5.615019, 5.836483, 1.35997], [7.86393, 7.134588, 2.331781], [3.378499, 4.544984, 3.212665], [5.615081, 5.836447, 3.970636], [7.79188, 7.093232, 5.222198], [7.851504, 7.127456, 16.252321], [5.615422, 8.423409, 15.491943], [5.615192, 5.836383, 14.585873], [7.854635, 7.129437, 13.637335], [5.61516, 8.42811, 12.749156], [5.61527, 5.836338, 11.834879], [7.851017, 7.127426, 10.89984], [3.360094, 4.534568, 9.995844], [5.615065, 5.836456, 9.092156], [7.807839, 7.102553, 8.164148], [3.362841, 4.536148, 7.234969], [5.615217, 5.836369, 6.456743], [-1.105906, 1.955856, 17.493868], [1.133851, 3.249058, 18.736196], [3.37509, 4.542076, 19.481441], [-1.106361, 1.956123, 20.393306], [1.133639, 3.24918, 21.346663], [3.374666, 4.541561, 22.247552], [5.614869, 0.661941, 0.481054], [7.85739, 1.956218, 1.382918], [10.096512, 3.249092, 2.337022], [5.614945, 0.661897, 3.213736], [7.879598, 1.969031, 4.019466], [10.09645, 3.249128, 5.216112], [1.133923, 3.249016, 16.245899], [7.855553, 4.54291, 15.492237], [7.851144, 1.952666, 14.595697], [1.133891, 3.249035, 13.634907], [7.859673, 4.540531, 12.748881], [7.858116, 1.956837, 11.848927], [1.133821, 3.249075, 10.88079], [5.615227, 0.661734, 10.006033], [7.844697, 1.949045, 9.118713], [1.133712, 3.249138, 8.075901], [5.614933, 0.661904, 6.534869], [7.766549, 1.904122, 6.530088], [1.133918, 5.835345, 17.493868], [3.372725, 7.131072, 18.739451], [5.616044, 8.423522, 19.481441], [1.133459, 5.835606, 20.393306], [3.374533, 7.130028, 21.344522], [5.616278, 8.424146, 22.247552], [7.857386, 4.541852, 0.470738], [10.096613, 5.834665, 1.382918], [12.32914, 7.134712, 2.33158], [7.851837, 4.545056, 3.212256], [10.09662, 5.809026, 4.019466], [12.400962, 7.093246, 5.221926], [3.379053, 7.127418, 16.251581], [10.096384, 8.423795, 15.501707], [10.096566, 5.84185, 14.595697], [3.375699, 7.129355, 13.636993], [10.096516, 8.423718, 12.730904], [10.096439, 5.833727, 11.848927], [3.379234, 7.127314, 10.899746], [7.870162, 4.534476, 9.995733], [10.096478, 5.849245, 9.118713], [3.422383, 7.102402, 8.163891], [7.867192, 4.53619, 7.235062], [10.096309, 5.939384, 6.530088]]}}, {"cell": "clean Σ5(310) tilt boundary", "k_mesh": [4, 3, 2], "energy_eV": -1122879.6833611936, "stress_GPa": [[5.3505, -0.0, -0.0], [-0.0, 3.3657, -0.0], [-0.0, -0.0, 0.2856]], "total_site_moment_bohr_magnetons": 0.0, "start_made_by": "relaxation in the learned potential PET-OMat", "start_angstrom": {"symbols": ["W", "W", "W", "W", "W", "W", "W", "W", "W", "W", "W", "W", "W", "W", "W", "W", "W", "W", "W", "W", "W", "W", "W", "W", "W", "W", "W", "W", "W", "W", "W", "W", "W", "W", "W", "W", "W", "W", "W", "W", "W", "W", "W", "W", "W", "W", "W", "W", "W", "W", "W", "W", "W", "W", "W", "W", "W", "W", "W", "W", "W", "W", "W", "W", "W", "W", "W", "W", "W", "W", "W", "W", "W", "W", "W", "W", "W", "W", "W", "W", "W", "W", "W", "W", "W", "W", "W", "W", "W", "W", "W", "W", "W", "W", "W", "W", "W", "W", "W", "W", "W", "W", "W", "W", "W", "W", "W", "W"], "cell": [[9.5064, 0.0, 0.0], [0.0, 10.020625, -0.0], [0.0, 0.0, 18.675206]], "positions": [[2.373036, 4.049415, 14.532093], [3.667235, 2.016267, 15.774028], [3.725442, 5.015273, 16.673245], [2.123932, 3.023642, 17.701114], [0.545757, 0.999343, 0.038928], [3.714557, 4.023416, 1.012449], [2.123932, 1.999118, 2.02547], [2.141042, 5.017799, 3.053339], [3.667235, 3.006492, 3.952556], [1.078836, 2.016267, 13.290159], [2.605029, 0.00496, 12.390942], [2.622139, 3.023642, 11.363073], [1.031514, 0.999343, 10.350052], [8.953514, 9.033728, 9.376531], [2.622139, 1.999118, 8.363511], [1.020629, 0.007487, 7.335642], [1.078836, 3.006492, 6.436425], [2.373036, 0.973344, 5.19449], [3.957436, 9.059728, 14.532093], [5.251635, 7.02658, 15.774028], [5.309842, 0.00496, 16.673245], [3.708332, 8.033954, 17.701114], [2.130157, 6.009656, 0.038928], [5.298957, 9.033728, 1.012449], [3.708332, 7.00943, 2.02547], [3.725442, 0.007487, 3.053339], [5.251635, 8.016805, 3.952556], [2.663236, 7.02658, 13.290159], [4.189429, 5.015273, 12.390942], [4.206539, 8.033954, 11.363073], [2.615914, 6.009656, 10.350052], [1.031514, 4.023416, 9.376531], [4.206539, 7.00943, 8.363511], [2.605029, 5.017799, 7.335642], [2.663236, 8.016805, 6.436425], [3.957436, 5.983657, 5.19449], [5.541836, 4.049415, 14.532093], [6.836035, 2.016267, 15.774028], [6.894242, 5.015273, 16.673245], [5.292732, 3.023642, 17.701114], [3.714557, 0.999343, 0.038928], [6.883357, 4.023416, 1.012449], [5.292732, 1.999118, 2.02547], [5.309842, 5.017799, 3.053339], [6.836035, 3.006492, 3.952556], [4.247636, 2.016267, 13.290159], [5.773829, 0.00496, 12.390942], [5.790939, 3.023642, 11.363073], [4.200314, 0.999343, 10.350052], [2.615914, 9.033728, 9.376531], [5.790939, 1.999118, 8.363511], [4.189429, 0.007487, 7.335642], [4.247636, 3.006492, 6.436425], [5.541836, 0.973344, 5.19449], [7.126236, 9.059728, 14.532093], [8.420435, 7.02658, 15.774028], [8.478642, 0.00496, 16.673245], [6.877132, 8.033954, 17.701114], [5.298957, 6.009656, 0.038928], [8.467757, 9.033728, 1.012449], [6.877132, 7.00943, 2.02547], [6.894242, 0.007487, 3.053339], [8.420435, 8.016805, 3.952556], [5.832036, 7.02658, 13.290159], [7.358229, 5.015273, 12.390942], [7.375339, 8.033954, 11.363073], [5.784714, 6.009656, 10.350052], [4.200314, 4.023416, 9.376531], [7.375339, 7.00943, 8.363511], [5.773829, 5.017799, 7.335642], [5.832036, 8.016805, 6.436425], [7.126236, 5.983657, 5.19449], [8.710636, 4.049415, 14.532093], [0.498435, 2.016267, 15.774028], [0.556642, 5.015273, 16.673245], [8.461532, 3.023642, 17.701114], [6.883357, 0.999343, 0.038928], [0.545757, 4.023416, 1.012449], [8.461532, 1.999118, 2.02547], [8.478642, 5.017799, 3.053339], [0.498435, 3.006492, 3.952556], [7.416436, 2.016267, 13.290159], [8.942629, 0.00496, 12.390942], [8.959739, 3.023642, 11.363073], [7.369114, 0.999343, 10.350052], [5.784714, 9.033728, 9.376531], [8.959739, 1.999118, 8.363511], [7.358229, 0.007487, 7.335642], [7.416436, 3.006492, 6.436425], [8.710636, 0.973344, 5.19449], [0.788636, 9.059728, 14.532093], [2.082835, 7.02658, 15.774028], [2.141042, 0.00496, 16.673245], [0.539532, 8.033954, 17.701114], [8.467757, 6.009656, 0.038928], [2.130157, 9.033728, 1.012449], [0.539532, 7.00943, 2.02547], [0.556642, 0.007487, 3.053339], [2.082835, 8.016805, 3.952556], [9.000836, 7.02658, 13.290159], [1.020629, 5.015273, 12.390942], [1.037739, 8.033954, 11.363073], [8.953514, 6.009656, 10.350052], [7.369114, 4.023416, 9.376531], [1.037739, 7.00943, 8.363511], [8.942629, 5.017799, 7.335642], [9.000836, 8.016805, 6.436425], [0.788636, 5.983657, 5.19449]]}, "relaxed_by_dft_angstrom": {"symbols": ["W", "W", "W", "W", "W", "W", "W", "W", "W", "W", "W", "W", "W", "W", "W", "W", "W", "W", "W", "W", "W", "W", "W", "W", "W", "W", "W", "W", "W", "W", "W", "W", "W", "W", "W", "W", "W", "W", "W", "W", "W", "W", "W", "W", "W", "W", "W", "W", "W", "W", "W", "W", "W", "W", "W", "W", "W", "W", "W", "W", "W", "W", "W", "W", "W", "W", "W", "W", "W", "W", "W", "W", "W", "W", "W", "W", "W", "W", "W", "W", "W", "W", "W", "W", "W", "W", "W", "W", "W", "W", "W", "W", "W", "W", "W", "W", "W", "W", "W", "W", "W", "W", "W", "W", "W", "W", "W", "W"], "cell": [[9.5064, 0.0, 0.0], [0.0, 10.020625, 0.0], [0.0, 0.0, 18.675206]], "positions": [[2.373036, 4.037517, 14.532093], [3.594431, 2.003115, 15.765223], [3.662428, 5.007804, 16.67887], [2.076861, 3.022158, 17.704202], [0.490946, 1.002311, 0.036377], [3.659746, 4.020448, 1.015001], [2.076861, 2.000601, 2.022382], [2.078028, 5.025268, 3.047714], [3.594431, 3.019645, 3.961361], [1.15164, 2.003115, 13.298964], [2.668043, -0.002508, 12.385317], [2.66921, 3.022158, 11.359985], [1.086325, 1.002311, 10.352604], [9.008325, 9.030761, 9.37398], [2.66921, 2.000601, 8.366599], [1.083643, 0.014955, 7.341267], [1.15164, 3.019645, 6.42762], [2.373036, 0.985242, 5.19449], [3.957436, 9.047829, 14.532093], [5.178831, 7.013427, 15.765223], [5.246828, -0.002508, 16.67887], [3.661261, 8.032471, 17.704202], [2.075346, 6.012623, 0.036377], [5.244146, 9.030761, 1.015001], [3.661261, 7.010914, 2.022382], [3.662428, 0.014955, 3.047714], [5.178831, 8.029957, 3.961361], [2.73604, 7.013427, 13.298964], [4.252443, 5.007804, 12.385317], [4.25361, 8.032471, 11.359985], [2.670725, 6.012623, 10.352604], [1.086325, 4.020448, 9.37398], [4.25361, 7.010914, 8.366599], [2.668043, 5.025268, 7.341267], [2.73604, 8.029957, 6.42762], [3.957436, 5.995555, 5.19449], [5.541836, 4.037517, 14.532093], [6.763231, 2.003115, 15.765223], [6.831228, 5.007804, 16.67887], [5.245661, 3.022158, 17.704202], [3.659746, 1.002311, 0.036377], [6.828546, 4.020448, 1.015001], [5.245661, 2.000601, 2.022382], [5.246828, 5.025268, 3.047714], [6.763231, 3.019645, 3.961361], [4.32044, 2.003115, 13.298964], [5.836843, -0.002508, 12.385317], [5.83801, 3.022158, 11.359985], [4.255125, 1.002311, 10.352604], [2.670725, 9.030761, 9.37398], [5.83801, 2.000601, 8.366599], [4.252443, 0.014955, 7.341267], [4.32044, 3.019645, 6.42762], [5.541836, 0.985242, 5.19449], [7.126236, 9.047829, 14.532093], [8.347631, 7.013427, 15.765223], [8.415628, -0.002508, 16.67887], [6.830061, 8.032471, 17.704202], [5.244146, 6.012623, 0.036377], [8.412946, 9.030761, 1.015001], [6.830061, 7.010914, 2.022382], [6.831228, 0.014955, 3.047714], [8.347631, 8.029957, 3.961361], [5.90484, 7.013427, 13.298964], [7.421243, 5.007804, 12.385317], [7.42241, 8.032471, 11.359985], [5.839525, 6.012623, 10.352604], [4.255125, 4.020448, 9.37398], [7.42241, 7.010914, 8.366599], [5.836843, 5.025268, 7.341267], [5.90484, 8.029957, 6.42762], [7.126236, 5.995555, 5.19449], [8.710636, 4.037517, 14.532093], [0.425631, 2.003115, 15.765223], [0.493628, 5.007804, 16.67887], [8.414461, 3.022158, 17.704202], [6.828546, 1.002311, 0.036377], [0.490946, 4.020448, 1.015001], [8.414461, 2.000601, 2.022382], [8.415628, 5.025268, 3.047714], [0.425631, 3.019645, 3.961361], [7.48924, 2.003115, 13.298964], [9.005643, -0.002508, 12.385317], [9.00681, 3.022158, 11.359985], [7.423925, 1.002311, 10.352604], [5.839525, 9.030761, 9.37398], [9.00681, 2.000601, 8.366599], [7.421243, 0.014955, 7.341267], [7.48924, 3.019645, 6.42762], [8.710636, 0.985242, 5.19449], [0.788636, 9.047829, 14.532093], [2.010031, 7.013427, 15.765223], [2.078028, -0.002508, 16.67887], [0.492461, 8.032471, 17.704202], [8.412946, 6.012623, 0.036377], [2.075346, 9.030761, 1.015001], [0.492461, 7.010914, 2.022382], [0.493628, 0.014955, 3.047714], [2.010031, 8.029957, 3.961361], [9.07364, 7.013427, 13.298964], [1.083643, 5.007804, 12.385317], [1.08481, 8.032471, 11.359985], [9.008325, 6.012623, 10.352604], [7.423925, 4.020448, 9.37398], [1.08481, 7.010914, 8.366599], [9.005643, 5.025268, 7.341267], [9.07364, 8.029957, 6.42762], [0.788636, 5.995555, 5.19449]]}}, {"cell": "Σ5(310) tilt boundary with one Cl", "site": "in place of one W, 0.9 Å from site 1, with like sites only 2.57 Å apart, 4 neighbours at 2.35–2.39 Å and the next at 3.24", "energy_from_the_grain_eV": -2.273, "k_mesh": [4, 3, 2], "energy_eV": -1113563.7483171523, "stress_GPa": [[5.0112, -0.06, -0.6905], [-0.06, 3.3791, 0.0472], [-0.6905, 0.0472, -0.0467]], "total_site_moment_bohr_magnetons": 0.0, "start_made_by": "relaxation in the learned potential PET-OMat", "start_angstrom": {"symbols": ["W", "W", "W", "W", "W", "W", "W", "W", "W", "W", "W", "W", "W", "W", "W", "W", "W", "W", "W", "W", "W", "W", "W", "W", "W", "W", "W", "W", "W", "W", "W", "W", "W", "W", "W", "W", "W", "W", "W", "W", "W", "W", "W", "W", "W", "W", "W", "W", "W", "W", "W", "W", "W", "W", "W", "W", "W", "W", "W", "W", "W", "W", "W", "W", "W", "W", "W", "W", "W", "W", "W", "W", "W", "W", "W", "W", "W", "W", "W", "W", "W", "W", "W", "W", "W", "W", "W", "W", "W", "W", "W", "Cl", "W", "W", "W", "W", "W", "W", "W", "W", "W", "W", "W", "W", "W", "W", "W", "W"], "cell": [[9.5064, 0.0, 0.0], [0.0, 10.020625, 0.0], [0.0, 0.0, 18.675206]], "positions": [[2.385351, 3.960239, 14.471951], [3.642784, 2.015383, 15.794498], [3.731769, 5.005011, 16.76977], [2.108078, 3.019836, 17.724351], [0.524753, 1.006629, 0.036898], [3.695922, 4.017228, 1.040992], [2.101836, 2.003578, 2.031523], [2.099261, 5.033032, 3.056883], [3.614536, 3.023107, 3.970752], [1.098978, 1.991853, 13.289838], [2.641615, 0.019258, 12.379005], [2.63683, 3.038265, 11.36471], [1.057058, 1.011667, 10.35571], [8.977457, 9.046016, 9.376756], [2.645832, 2.013758, 8.373991], [1.063469, 0.02641, 7.345449], [1.133428, 3.030249, 6.437822], [2.375561, 0.994704, 5.203178], [3.977514, 9.109677, 14.515164], [5.278069, 7.036211, 15.816056], [5.276568, 0.002217, 16.688386], [3.690178, 8.030908, 17.712975], [2.108778, 6.039445, 0.077428], [5.265141, 9.028951, 1.013291], [3.689473, 7.016258, 2.0479], [3.680125, 0.019924, 3.051923], [5.20181, 8.042109, 3.96697], [2.611635, 7.070651, 13.30188], [4.203786, 5.040853, 12.398805], [4.207252, 8.046601, 11.378056], [2.636958, 6.032177, 10.361707], [1.05718, 4.032582, 9.381709], [4.228416, 7.025362, 8.378431], [2.647705, 5.037321, 7.351766], [2.716931, 8.040983, 6.439178], [3.959931, 6.01004, 5.207786], [5.54883, 4.07256, 14.543026], [6.796297, 2.012537, 15.776201], [6.870746, 5.005707, 16.702722], [5.29346, 3.018968, 17.730743], [3.685738, 1.007651, 0.043856], [6.862541, 4.025116, 1.032069], [5.27264, 1.99846, 2.033552], [5.269386, 5.030684, 3.068757], [6.78643, 3.024862, 3.967071], [4.289276, 2.014514, 13.31225], [5.810259, 0.015951, 12.392477], [5.802218, 3.040984, 11.370791], [4.227173, 1.016609, 10.36138], [2.644742, 9.045448, 9.376673], [5.813878, 2.014747, 8.376029], [4.232878, 0.027879, 7.347854], [4.301887, 3.032031, 6.440003], [5.544947, 0.99771, 5.202309], [7.125386, 9.072258, 14.531519], [8.358462, 7.033456, 15.771611], [8.45941, 0.001796, 16.675581], [6.874334, 8.040908, 17.722461], [5.281407, 6.018191, 0.066694], [8.453535, 9.031121, 1.0102], [6.858789, 7.019638, 2.03445], [6.851182, 0.022037, 3.058203], [8.367465, 8.041286, 3.964973], [5.841829, 7.033073, 13.312082], [7.372001, 5.025324, 12.399733], [7.38083, 8.049889, 11.360497], [5.80361, 6.028976, 10.364421], [4.224424, 4.035963, 9.387201], [7.394459, 7.023513, 8.373125], [5.815856, 5.037897, 7.3507], [5.884217, 8.041872, 6.438952], [7.12827, 6.009115, 5.206544], [8.708055, 4.074504, 14.535946], [0.458432, 2.01963, 15.77533], [0.525104, 5.040131, 16.737014], [8.445976, 3.024235, 17.717269], [6.861573, 0.995194, 0.041755], [0.516887, 4.019209, 1.034056], [8.440636, 1.999659, 2.029304], [8.437918, 5.031655, 3.064612], [0.446913, 3.023039, 3.968048], [7.459703, 2.021585, 13.302446], [8.979675, 0.000456, 12.39926], [8.969144, 3.033905, 11.361636], [7.393337, 1.016523, 10.357457], [5.8109, 9.046193, 9.38036], [8.982443, 2.013675, 8.372807], [7.400858, 0.026661, 7.347692], [7.46947, 3.030079, 6.438143], [8.712919, 0.995021, 5.201124], [0.803086, 9.056351, 14.51068], [2.150246, 6.174509, 15.437363], [2.116216, -0.021635, 16.654697], [0.549226, 8.031618, 17.682127], [8.452314, 6.020052, 0.051611], [2.10311, 9.031097, 1.010219], [0.51612, 7.018802, 2.041351], [0.514479, 0.020734, 3.04933], [2.029425, 8.040277, 3.969743], [9.004537, 7.036475, 13.287061], [1.024706, 5.014397, 12.374971], [1.0522, 8.04248, 11.357432], [8.969686, 6.026367, 10.352567], [7.391594, 4.034995, 9.382312], [1.058149, 7.023017, 8.372453], [8.984235, 5.03615, 7.347143], [9.053463, 8.040645, 6.436687], [0.790441, 6.00756, 5.205789]]}, "relaxed_by_dft_angstrom": {"symbols": ["W", "W", "W", "W", "W", "W", "W", "W", "W", "W", "W", "W", "W", "W", "W", "W", "W", "W", "W", "W", "W", "W", "W", "W", "W", "W", "W", "W", "W", "W", "W", "W", "W", "W", "W", "W", "W", "W", "W", "W", "W", "W", "W", "W", "W", "W", "W", "W", "W", "W", "W", "W", "W", "W", "W", "W", "W", "W", "W", "W", "W", "W", "W", "W", "W", "W", "W", "W", "W", "W", "W", "W", "W", "W", "W", "W", "W", "W", "W", "W", "W", "W", "W", "W", "W", "W", "W", "W", "W", "W", "W", "Cl", "W", "W", "W", "W", "W", "W", "W", "W", "W", "W", "W", "W", "W", "W", "W", "W"], "cell": [[9.5064, 0.0, 0.0], [0.0, 10.020625, 0.0], [0.0, 0.0, 18.675206]], "positions": [[2.393509, 4.002555, 14.462175], [3.64115, 2.025804, 15.788625], [3.750766, 5.010747, 16.78701], [2.100372, 3.026317, 17.716012], [0.521866, 1.008225, 0.034489], [3.690856, 4.021862, 1.042199], [2.096417, 2.006498, 2.027693], [2.095673, 5.032846, 3.061364], [3.605141, 3.017806, 3.970157], [1.110797, 1.995124, 13.293078], [2.642328, 0.014191, 12.386147], [2.638992, 3.031994, 11.366005], [1.058312, 1.009513, 10.355986], [8.979495, 9.045771, 9.378117], [2.649881, 2.011735, 8.373333], [1.06584, 0.026755, 7.347443], [1.139546, 3.027797, 6.436265], [2.371348, 0.991331, 5.203424], [3.99293, 9.095443, 14.503741], [5.287728, 7.04946, 15.831026], [5.272804, 0.006199, 16.690944], [3.691821, 8.038721, 17.727947], [2.107096, 6.046471, 0.076552], [5.264603, 9.034554, 1.018358], [3.683585, 7.013872, 2.052214], [3.676423, 0.023619, 3.049957], [5.192864, 8.044656, 3.969527], [2.583954, 7.05653, 13.302488], [4.195442, 5.036275, 12.403546], [4.207886, 8.042189, 11.383711], [2.637902, 6.026886, 10.362416], [1.059555, 4.028443, 9.376454], [4.231763, 7.024902, 8.379139], [2.649272, 5.036244, 7.348919], [2.721772, 8.041555, 6.441056], [3.956257, 6.013793, 5.20384], [5.537857, 4.062244, 14.557917], [6.786478, 2.009119, 15.772666], [6.87548, 5.006752, 16.698231], [5.28987, 3.02011, 17.730153], [3.681534, 1.012863, 0.041519], [6.86141, 4.029989, 1.031924], [5.268999, 2.001249, 2.03339], [5.267048, 5.029152, 3.075965], [6.783334, 3.022003, 3.961776], [4.299905, 2.019058, 13.308225], [5.815596, 0.01416, 12.394595], [5.809438, 3.039361, 11.370592], [4.2278, 1.015674, 10.361601], [2.64522, 9.043642, 9.381611], [5.817497, 2.012476, 8.375032], [4.236626, 0.027979, 7.350064], [4.306948, 3.031257, 6.437361], [5.543811, 0.999723, 5.204989], [7.122689, 9.063771, 14.523907], [8.360139, 7.039053, 15.777662], [8.453951, 0.003227, 16.676014], [6.873316, 8.044794, 17.725565], [5.284516, 6.022696, 0.076862], [8.446712, 9.036519, 1.01474], [6.854746, 7.021225, 2.037738], [6.848129, 0.023884, 3.060361], [8.364274, 8.043447, 3.965554], [5.844544, 7.021865, 13.314433], [7.372793, 5.02076, 12.396202], [7.380605, 8.047556, 11.357493], [5.805605, 6.026134, 10.362799], [4.228104, 4.03598, 9.385701], [7.396906, 7.022147, 8.369719], [5.817022, 5.03678, 7.346886], [5.888241, 8.041976, 6.439416], [7.125174, 6.010485, 5.204579], [8.712374, 4.065541, 14.534035], [0.450243, 2.019692, 15.77796], [0.529461, 5.043031, 16.724852], [8.440426, 3.023258, 17.712088], [6.859921, 1.000503, 0.042717], [0.517257, 4.023987, 1.03054], [8.437769, 2.003046, 2.028148], [8.432987, 5.032335, 3.06745], [0.442185, 3.021809, 3.966553], [7.463263, 2.018131, 13.300264], [8.985476, 0.003768, 12.404583], [8.973079, 3.028626, 11.360585], [7.394262, 1.013809, 10.356699], [5.812897, 9.043892, 9.383131], [8.986378, 2.01259, 8.371577], [7.404028, 0.028203, 7.348227], [7.474322, 3.028617, 6.43558], [8.708994, 0.990321, 5.199271], [0.8066, 9.023918, 14.506779], [2.195796, 6.167933, 15.443353], [2.116048, -0.018976, 16.65623], [0.544024, 8.034965, 17.691425], [8.448307, 6.020068, 0.05157], [2.098115, 9.037088, 1.01519], [0.513751, 7.017411, 2.044704], [0.51173, 0.02345, 3.046941], [2.022643, 8.043884, 3.974207], [8.993334, 7.037548, 13.274908], [1.007947, 5.00733, 12.353157], [1.052974, 8.040985, 11.354699], [8.968997, 6.024376, 10.345088], [7.393763, 4.034809, 9.378461], [1.061949, 7.020093, 8.370371], [8.986217, 5.035591, 7.341359], [9.05955, 8.043475, 6.434559], [0.788605, 6.011573, 5.206133]]}}, {"cell": "Σ5(310) tilt boundary with one Cl", "site": "interstitial, 8 neighbours at 2.38–2.85 Å and the next at 3.60", "energy_from_the_grain_eV": -2.013, "k_mesh": [4, 3, 2], "energy_eV": -1123960.7151668712, "stress_GPa": [[3.5559, 0.0, -0.0402], [0.0, 1.9516, 0.0], [-0.0402, 0.0, -2.0983]], "total_site_moment_bohr_magnetons": 0.0, "start_made_by": "relaxation in the learned potential PET-OMat", "start_angstrom": {"symbols": ["W", "W", "W", "W", "W", "W", "W", "W", "W", "W", "W", "W", "W", "W", "W", "W", "W", "W", "W", "W", "W", "W", "W", "W", "W", "W", "W", "W", "W", "W", "W", "W", "W", "W", "W", "W", "W", "W", "W", "W", "W", "W", "W", "W", "W", "W", "W", "W", "W", "W", "W", "W", "W", "W", "W", "W", "W", "W", "W", "W", "W", "W", "W", "W", "W", "W", "W", "W", "W", "W", "W", "W", "W", "W", "W", "W", "W", "W", "W", "W", "W", "W", "W", "W", "W", "W", "W", "W", "W", "W", "W", "W", "W", "W", "W", "W", "W", "W", "W", "W", "W", "W", "W", "W", "W", "W", "W", "W", "Cl"], "cell": [[9.5064, 0.0, 0.0], [0.0, 10.020625, 0.0], [0.0, 0.0, 18.675206]], "positions": [[2.374267, 4.0369, 14.537322], [3.620429, 2.006221, 15.769078], [3.689779, 5.011724, 16.666895], [2.107003, 3.026441, 17.696154], [0.52566, 1.011934, 0.017646], [3.69995, 4.026565, 0.992966], [2.125727, 2.012319, 2.002288], [2.11998, 5.025139, 3.013799], [3.6639, 3.055118, 3.930744], [1.130693, 2.006726, 13.307456], [2.64442, 0.001263, 12.400006], [2.642226, 3.027337, 11.37789], [1.054327, 1.011934, 10.382261], [8.967055, 9.034502, 9.405406], [2.640268, 2.013331, 8.397081], [1.050372, 0.053952, 7.456435], [1.096223, 3.039898, 6.455134], [2.512315, 1.119769, 5.225305], [3.959072, 9.051179, 14.537417], [5.204578, 7.019251, 15.768637], [5.273605, 0.001632, 16.672847], [3.694091, 8.038645, 17.693743], [2.110334, 6.01394, 0.014796], [5.286604, 9.035758, 1.003771], [3.725339, 7.003687, 1.979274], [3.716907, 0.03431, 3.034074], [5.227694, 8.033878, 3.955292], [2.7143, 7.019235, 13.305835], [4.227727, 5.010677, 12.405744], [4.225802, 8.036928, 11.37624], [2.641538, 6.014973, 10.375905], [1.05408, 4.022821, 9.400042], [4.213266, 7.015423, 8.386143], [2.634322, 5.019852, 7.361274], [2.715219, 7.959605, 6.455073], [3.974711, 5.978947, 5.194954], [5.543194, 4.035501, 14.537556], [6.78868, 2.005483, 15.7706], [6.858661, 5.010677, 16.669368], [5.277338, 3.025725, 17.697048], [3.696079, 1.007421, 0.026407], [6.865234, 4.027057, 1.003862], [5.291409, 2.008571, 2.009175], [5.293063, 5.03393, 3.030553], [6.802352, 3.035438, 3.960164], [4.297708, 2.005483, 13.304514], [5.812783, 0.001632, 12.402266], [5.809049, 3.025725, 11.378065], [4.222479, 1.006732, 10.370032], [2.636528, 9.035333, 9.396399], [5.794978, 2.008571, 8.390732], [4.214578, 0.011571, 7.35586], [4.284037, 3.035438, 6.439743], [5.543194, 0.964376, 5.199953], [7.127316, 9.051179, 14.537695], [8.372088, 7.019235, 15.769278], [8.441969, 0.001263, 16.675107], [6.860585, 8.036928, 17.698872], [5.283555, 6.010817, 0.014065], [8.449859, 9.035333, 1.003508], [6.873121, 7.015423, 2.013763], [6.87181, 0.011571, 3.044046], [8.371169, 7.959605, 3.944834], [5.881811, 7.019251, 13.306476], [7.396609, 5.011724, 12.408217], [7.392297, 8.038645, 11.38137], [5.802833, 6.010817, 10.385843], [4.221153, 4.027057, 9.396046], [7.361048, 7.003687, 8.420633], [5.793326, 5.03393, 7.369354], [5.858694, 8.033878, 6.444615], [7.111678, 5.978947, 5.204952], [8.712122, 4.0369, 14.53779], [0.449295, 2.006726, 15.767658], [0.519028, 5.011448, 16.66925], [8.444161, 3.027337, 17.697222], [6.863908, 1.006732, 0.029875], [0.525907, 4.022821, 0.999866], [8.44612, 2.013331, 2.002826], [8.452067, 5.019852, 3.038632], [0.483766, 3.039898, 3.944773], [7.465959, 2.006221, 13.306035], [8.981532, 0.001966, 12.403242], [8.979384, 3.026441, 11.378959], [7.390308, 1.007421, 10.373501], [5.799783, 9.035758, 9.396136], [8.96066, 2.012319, 8.397618], [7.369481, 0.03431, 7.365833], [7.422489, 3.055118, 6.469163], [8.574073, 1.119769, 5.174601], [0.789994, 9.050468, 14.537556], [2.03398, 7.01825, 15.76667], [2.104857, 0.001966, 16.67187], [0.523182, 8.038522, 17.697967], [8.444849, 6.014973, 0.024002], [2.119332, 9.034502, 0.994502], [0.530216, 7.004645, 1.995672], [0.529616, 0.053952, 2.943471], [2.14625, 7.92538, 3.875032], [9.052408, 7.01825, 13.308444], [1.060961, 5.011448, 12.405863], [1.056806, 8.038522, 11.377146], [8.976054, 6.01394, 10.385112], [7.386438, 4.026565, 9.406941], [1.049771, 7.004645, 8.404234], [8.966408, 5.025139, 7.386108], [8.940138, 7.92538, 6.524875], [0.789994, 5.903129, 5.199953], [0.789994, 9.336612, 5.199953]]}, "relaxed_by_dft_angstrom": {"symbols": ["W", "W", "W", "W", "W", "W", "W", "W", "W", "W", "W", "W", "W", "W", "W", "W", "W", "W", "W", "W", "W", "W", "W", "W", "W", "W", "W", "W", "W", "W", "W", "W", "W", "W", "W", "W", "W", "W", "W", "W", "W", "W", "W", "W", "W", "W", "W", "W", "W", "W", "W", "W", "W", "W", "W", "W", "W", "W", "W", "W", "W", "W", "W", "W", "W", "W", "W", "W", "W", "W", "W", "W", "W", "W", "W", "W", "W", "W", "W", "W", "W", "W", "W", "W", "W", "W", "W", "W", "W", "W", "W", "W", "W", "W", "W", "W", "W", "W", "W", "W", "W", "W", "W", "W", "W", "W", "W", "W", "Cl"], "cell": [[9.5064, 0.0, 0.0], [0.0, 10.020625, 0.0], [0.0, 0.0, 18.675206]], "positions": [[2.370592, 4.047601, 14.538055], [3.583033, 2.009479, 15.760127], [3.660862, 5.009693, 16.674871], [2.070908, 3.025073, 17.698653], [0.484697, 1.013293, 0.00492], [3.656894, 4.02629, 0.997932], [2.069866, 2.01311, 2.019516], [2.070308, 5.024424, 3.033357], [3.610481, 3.040134, 3.939748], [1.164792, 2.009384, 13.314088], [2.673871, 0.000233, 12.403997], [2.679229, 3.029529, 11.381728], [1.095291, 1.013293, 10.394987], [9.008836, 9.029392, 9.409236], [2.695049, 2.019929, 8.401759], [1.109063, 0.053141, 7.506931], [1.162413, 3.017677, 6.440931], [2.673511, 1.013286, 5.330013], [3.956984, 9.053377, 14.538967], [5.167972, 7.019466, 15.762403], [5.243039, 0.002844, 16.669371], [3.655572, 8.034724, 17.690081], [2.070402, 6.013084, 0.021838], [5.24164, 9.032827, 0.991645], [3.671886, 7.000999, 1.998749], [3.674401, 0.027983, 3.000317], [5.166274, 8.028904, 3.966097], [2.745668, 7.013848, 13.312487], [4.257447, 5.010068, 12.402317], [4.266498, 8.032599, 11.386738], [2.679857, 6.01489, 10.373923], [1.094737, 4.022932, 9.396784], [4.260295, 7.013644, 8.385669], [2.671662, 5.010787, 7.355925], [2.77623, 7.972165, 6.477607], [3.971079, 5.973418, 5.202369], [5.543194, 4.041808, 14.537556], [6.755468, 2.00851, 15.763089], [6.828941, 5.010068, 16.672796], [5.240435, 3.02593, 17.694772], [3.654112, 1.008296, 0.01441], [6.821503, 4.030623, 1.005982], [5.238259, 2.015456, 2.004516], [5.246455, 5.032351, 3.035341], [6.74009, 3.0355, 3.964767], [4.33092, 2.00851, 13.312024], [5.843348, 0.002844, 12.405742], [5.845953, 3.02593, 11.380341], [4.264964, 1.009272, 10.382041], [2.680646, 9.032195, 9.416667], [5.848129, 2.015456, 8.395391], [4.273184, 0.005539, 7.397785], [4.346297, 3.0355, 6.43514], [5.543194, 0.922699, 5.199953], [7.129403, 9.053377, 14.536146], [8.34072, 7.013848, 15.762625], [8.412517, 0.000233, 16.671116], [6.81989, 8.032599, 17.688375], [5.240059, 6.011996, 0.016553], [8.405742, 9.032195, 0.98324], [6.826093, 7.013644, 2.014238], [6.813204, 0.005539, 3.002122], [8.310158, 7.972165, 3.9223], [5.918416, 7.019466, 13.312709], [7.425526, 5.009693, 12.400242], [7.430816, 8.034724, 11.385032], [5.846329, 6.011996, 10.383354], [4.264885, 4.030623, 9.393925], [7.414502, 7.000999, 8.401157], [5.839933, 5.032351, 7.364566], [5.920114, 8.028904, 6.43381], [7.115309, 5.973418, 5.197538], [8.715796, 4.047601, 14.537058], [0.415196, 2.009384, 15.761024], [0.491276, 5.009754, 16.676133], [8.407159, 3.029529, 17.693385], [6.821423, 1.009272, 0.017865], [0.485251, 4.022932, 1.003123], [8.391339, 2.019929, 1.998148], [8.414726, 5.010787, 3.043981], [0.417575, 3.017677, 3.958976], [7.503354, 2.009479, 13.314985], [9.010694, -0.000233, 12.406932], [9.01548, 3.025073, 11.37646], [7.432276, 1.008296, 10.385497], [5.844748, 9.032827, 9.408261], [9.016522, 2.01311, 8.380391], [7.411987, 0.027983, 7.39959], [7.475907, 3.040134, 6.460159], [8.412877, 1.013286, 5.069893], [0.789994, 9.046458, 14.537556], [2.004704, 7.012751, 15.7628], [2.075694, -0.000233, 16.668181], [0.488026, 8.034684, 17.691571], [8.40653, 6.01489, 0.025984], [2.077551, 9.029392, 0.990671], [0.489392, 7.004014, 1.999908], [0.470925, 0.053141, 2.892976], [2.094593, 7.96798, 3.917666], [9.081684, 7.012751, 13.312313], [1.088712, 5.009754, 12.39898], [1.091962, 8.034684, 11.383541], [9.015985, 6.013084, 10.378069], [7.429494, 4.02629, 9.401975], [1.090596, 7.004014, 8.399999], [9.016079, 5.024424, 7.36655], [8.991795, 7.96798, 6.482241], [0.789994, 5.96446, 5.199953], [0.789994, 9.561315, 5.199953]]}}, {"cell": "Σ5(310) tilt boundary with one Cl", "site": "in place of one W, 1.0 Å from site 2, 6 neighbours at 2.47–2.95 Å and the next at 3.27", "energy_from_the_grain_eV": -1.752, "k_mesh": [4, 3, 2], "energy_eV": -1113563.22829308, "stress_GPa": [[5.1664, -0.0422, -0.4035], [-0.0422, 2.9081, 0.0141], [-0.4035, 0.0141, 0.0406]], "total_site_moment_bohr_magnetons": 0.0, "start_made_by": "relaxation in the learned potential PET-OMat", "start_angstrom": {"symbols": ["W", "W", "W", "W", "W", "W", "W", "W", "W", "W", "W", "W", "W", "W", "W", "W", "W", "W", "W", "W", "W", "W", "W", "W", "W", "W", "W", "W", "W", "W", "W", "W", "W", "W", "W", "W", "W", "W", "W", "W", "W", "W", "W", "W", "W", "W", "W", "W", "W", "W", "W", "W", "W", "W", "W", "W", "W", "W", "W", "W", "W", "W", "W", "W", "W", "W", "W", "W", "W", "W", "W", "Cl", "W", "W", "W", "W", "W", "W", "W", "W", "W", "W", "W", "W", "W", "W", "W", "W", "W", "W", "W", "W", "W", "W", "W", "W", "W", "W", "W", "W", "W", "W", "W", "W", "W", "W", "W", "W"], "cell": [[9.5064, 0.0, 0.0], [0.0, 10.020625, 0.0], [0.0, 0.0, 18.675206]], "positions": [[2.377589, 4.050988, 14.540338], [3.58938, 2.015758, 15.768434], [3.656466, 5.016722, 16.683339], [2.069704, 3.032166, 17.70765], [0.488769, 1.013129, 0.043617], [3.644883, 4.028301, 1.016894], [2.06531, 2.014575, 2.036155], [2.070887, 5.038565, 3.054095], [3.594501, 3.034769, 3.979338], [1.165891, 2.01387, 13.308463], [2.682219, 0.008754, 12.391219], [2.685644, 3.031795, 11.372036], [1.107365, 1.013391, 10.365259], [9.032557, 9.045265, 9.391604], [2.685194, 2.010554, 8.372605], [1.09959, 0.022622, 7.349606], [1.161076, 3.034825, 6.429946], [2.37327, 0.987012, 5.202465], [3.961752, 9.06175, 14.538553], [5.171602, 7.025496, 15.766317], [5.241646, 0.009208, 16.681023], [3.650659, 8.044203, 17.705068], [2.061198, 6.025308, 0.045659], [5.228408, 9.04493, 1.00828], [3.644776, 7.024652, 2.019148], [3.650942, 0.025685, 3.05258], [5.14608, 8.06527, 3.969238], [2.751694, 7.023642, 13.3076], [4.265459, 5.01784, 12.393687], [4.27258, 8.043853, 11.367592], [2.694068, 6.025273, 10.358916], [1.102664, 4.031266, 9.379487], [4.286371, 7.027811, 8.367786], [2.699058, 5.039103, 7.356869], [2.753948, 8.040525, 6.435835], [3.929064, 6.02307, 5.195975], [5.545696, 4.047757, 14.539068], [6.760878, 2.014949, 15.768817], [6.828112, 5.018534, 16.682157], [5.240888, 3.03228, 17.709892], [3.644918, 1.012946, 0.036741], [6.823392, 4.032175, 1.013728], [5.2351, 1.996961, 2.016518], [5.217547, 5.041609, 2.986742], [6.772636, 2.932892, 3.914724], [4.333401, 2.012938, 13.305465], [5.849574, 0.009535, 12.391457], [5.854616, 3.033443, 11.365759], [4.269706, 1.013272, 10.359055], [2.69299, 9.039421, 9.377766], [5.855513, 2.003856, 8.376628], [4.27917, 0.011259, 7.338446], [4.319952, 3.031794, 6.449968], [5.53451, 0.990428, 5.197355], [7.131473, 9.062957, 14.539568], [8.343288, 7.025911, 15.769068], [8.412917, 0.008367, 16.686261], [6.82297, 8.043759, 17.705314], [5.23051, 6.023967, 0.023842], [8.40537, 9.039171, 1.023437], [6.806859, 7.042259, 2.001484], [6.822532, 0.006118, 3.048242], [8.280832, 8.001227, 3.987349], [5.91895, 7.02517, 13.309169], [7.434285, 5.019617, 12.3977], [7.440431, 8.044821, 11.372685], [5.858048, 6.025581, 10.37238], [4.274783, 4.0339, 9.382368], [7.461619, 7.032191, 8.393069], [5.88505, 5.071715, 7.398683], [5.976646, 8.022441, 6.418982], [6.754762, 5.138068, 5.050487], [8.716477, 4.048332, 14.541511], [0.421784, 2.015263, 15.771518], [0.490443, 5.016734, 16.686804], [8.410698, 3.033578, 17.713898], [6.822515, 1.009993, 0.033968], [0.478335, 4.037156, 1.032189], [8.413065, 1.995073, 2.02101], [8.396881, 5.082471, 3.025157], [0.407266, 3.052943, 3.970206], [7.501931, 2.013322, 13.30735], [9.02015, 0.009847, 12.395667], [9.023412, 3.032226, 11.367096], [7.440299, 1.012386, 10.364412], [5.85964, 9.039778, 9.380631], [9.020068, 1.999921, 8.373981], [7.437688, 0.016684, 7.349044], [7.486095, 2.995549, 6.462232], [8.7201, 1.00206, 5.207884], [0.794082, 9.061826, 14.540889], [2.003672, 7.0249, 15.769765], [2.073024, 0.008249, 16.685974], [0.484892, 8.043651, 17.710812], [8.405536, 6.025755, 0.032599], [2.061183, 9.040433, 1.02539], [0.472638, 7.025932, 2.037785], [0.473698, 0.013135, 3.072761], [1.998781, 8.04399, 3.967613], [9.090479, 7.024074, 13.311472], [1.099396, 5.017606, 12.394963], [1.105571, 8.044893, 11.373584], [9.030341, 6.026172, 10.380912], [7.441492, 4.033514, 9.389742], [1.111341, 7.02503, 8.384295], [9.067944, 5.031928, 7.400508], [9.103079, 8.03951, 6.432312], [0.817826, 6.03325, 5.218954]]}, "relaxed_by_dft_angstrom": {"symbols": ["W", "W", "W", "W", "W", "W", "W", "W", "W", "W", "W", "W", "W", "W", "W", "W", "W", "W", "W", "W", "W", "W", "W", "W", "W", "W", "W", "W", "W", "W", "W", "W", "W", "W", "W", "W", "W", "W", "W", "W", "W", "W", "W", "W", "W", "W", "W", "W", "W", "W", "W", "W", "W", "W", "W", "W", "W", "W", "W", "W", "W", "W", "W", "W", "W", "W", "W", "W", "W", "W", "W", "Cl", "W", "W", "W", "W", "W", "W", "W", "W", "W", "W", "W", "W", "W", "W", "W", "W", "W", "W", "W", "W", "W", "W", "W", "W", "W", "W", "W", "W", "W", "W", "W", "W", "W", "W", "W", "W"], "cell": [[9.5064, 0.0, 0.0], [0.0, 10.020625, 0.0], [0.0, 0.0, 18.675206]], "positions": [[2.377889, 4.055634, 14.539949], [3.582508, 2.016039, 15.767875], [3.65027, 5.016692, 16.686247], [2.061003, 3.032156, 17.708705], [0.482199, 1.011909, 0.041577], [3.637581, 4.031459, 1.017596], [2.060193, 2.014722, 2.035395], [2.071188, 5.042649, 3.054108], [3.594014, 3.031911, 3.983341], [1.170544, 2.014914, 13.311175], [2.688554, 0.007044, 12.390111], [2.69237, 3.028324, 11.369619], [1.114152, 1.014283, 10.3637], [9.039482, 9.043787, 9.390623], [2.691953, 2.005776, 8.37299], [1.108932, 0.024648, 7.349512], [1.159794, 3.034037, 6.430515], [2.376493, 0.984838, 5.202978], [3.96153, 9.05953, 14.536565], [5.16467, 7.024205, 15.766267], [5.235692, 0.009203, 16.681667], [3.642179, 8.044117, 17.704296], [2.052021, 6.028772, 0.047335], [5.221834, 9.049694, 1.008195], [3.629606, 7.030726, 2.017261], [3.64393, 0.032938, 3.048665], [5.130031, 8.070634, 3.973806], [2.759402, 7.023179, 13.308731], [4.272245, 5.016967, 12.392608], [4.280634, 8.040555, 11.368039], [2.703343, 6.025711, 10.360137], [1.10738, 4.030002, 9.375999], [4.303437, 7.021389, 8.3583], [2.705758, 5.044815, 7.356322], [2.769466, 8.048269, 6.438292], [3.900447, 6.018879, 5.19009], [5.547544, 4.047836, 14.536302], [6.754871, 2.014677, 15.768261], [6.823989, 5.018397, 16.685252], [5.233167, 3.032645, 17.708816], [3.637802, 1.013816, 0.035726], [6.822045, 4.036107, 1.018051], [5.228731, 2.005174, 2.01506], [5.221784, 5.047886, 2.99219], [6.794721, 2.910256, 3.902145], [4.338879, 2.012378, 13.306393], [5.856547, 0.0062, 12.387846], [5.861812, 3.032069, 11.368191], [4.277884, 1.007527, 10.360197], [2.701974, 9.037569, 9.380322], [5.858986, 2.007041, 8.375469], [4.29284, 0.007215, 7.338776], [4.30765, 3.02984, 6.458337], [5.523473, 1.006519, 5.208013], [7.130939, 9.064797, 14.540882], [8.332995, 7.025017, 15.769775], [8.406621, 0.006451, 16.688389], [6.813862, 8.04405, 17.705872], [5.222999, 6.025349, 0.028991], [8.396726, 9.040143, 1.028466], [6.789309, 7.052206, 2.013766], [6.815607, 0.008105, 3.047489], [8.232641, 7.998114, 4.02395], [5.930332, 7.025981, 13.309304], [7.438586, 5.017666, 12.397781], [7.449406, 8.043293, 11.371195], [5.865405, 6.024745, 10.366505], [4.27784, 4.028466, 9.385279], [7.482921, 7.03181, 8.381749], [5.901854, 5.076813, 7.395682], [6.037238, 8.010381, 6.382635], [6.70568, 5.115309, 5.02235], [8.716158, 4.047536, 14.540685], [0.415354, 2.01223, 15.769918], [0.484424, 5.016451, 16.687922], [8.40341, 3.035524, 17.712385], [6.815995, 1.015443, 0.035175], [0.472311, 4.036866, 1.031171], [8.411689, 1.999437, 2.022107], [8.383122, 5.095219, 3.040964], [0.412482, 3.057225, 3.974731], [7.509082, 2.010159, 13.310532], [9.026876, 0.006956, 12.39184], [9.029308, 3.030674, 11.368705], [7.446473, 1.013862, 10.361934], [5.870121, 9.034486, 9.373742], [9.025565, 2.000146, 8.370606], [7.444554, 0.015089, 7.343608], [7.476117, 2.992479, 6.45924], [8.734299, 1.010139, 5.208928], [0.792693, 9.06376, 14.539709], [1.997553, 7.025735, 15.771127], [2.067686, 0.008541, 16.690209], [0.477091, 8.041628, 17.710841], [8.396604, 6.027854, 0.040085], [2.053017, 9.040114, 1.026709], [0.455929, 7.024453, 2.048469], [0.465693, 0.013465, 3.072167], [1.985635, 8.053725, 3.972339], [9.099566, 7.025301, 13.313988], [1.105879, 5.014897, 12.389911], [1.114808, 8.044363, 11.373352], [9.036428, 6.02711, 10.380188], [7.44271, 4.034049, 9.389633], [1.128066, 7.025915, 8.387601], [9.069796, 5.035389, 7.401983], [9.120169, 8.031745, 6.428617], [0.83897, 6.022173, 5.212819]]}}, {"cell": "clean Σ5(210) tilt boundary", "k_mesh": [4, 5, 2], "energy_eV": -873348.3189772194, "stress_GPa": [[3.3706, -0.0, -0.0], [-0.0, 5.5311, -0.2072], [-0.0, -0.2072, -0.4242]], "total_site_moment_bohr_magnetons": 0.0, "start_made_by": "relaxation in the learned potential PET-OMat", "start_angstrom": {"symbols": ["W", "W", "W", "W", "W", "W", "W", "W", "W", "W", "W", "W", "W", "W", "W", "W", "W", "W", "W", "W", "W", "W", "W", "W", "W", "W", "W", "W", "W", "W", "W", "W", "W", "W", "W", "W", "W", "W", "W", "W", "W", "W", "W", "W", "W", "W", "W", "W", "W", "W", "W", "W", "W", "W", "W", "W", "W", "W", "W", "W", "W", "W", "W", "W", "W", "W", "W", "W", "W", "W", "W", "W", "W", "W", "W", "W", "W", "W", "W", "W", "W", "W", "W", "W"], "cell": [[9.5064, 0.0, 0.0], [0.0, 7.085652, -0.0], [0.0, 3.306638, 20.520443]], "positions": [[3.970209, 3.600212, 15.519647], [0.779628, 8.123897, 16.835357], [2.358479, 5.814654, 17.08991], [0.761426, 3.705088, 18.057112], [2.355851, 8.637612, 18.879548], [0.770476, 6.485884, 19.421484], [2.352271, 4.395196, 20.117152], [0.767871, 5.997324, 0.43363], [2.354876, 3.906635, 1.129298], [0.771451, 1.754907, 1.671234], [2.345826, 6.687431, 2.49367], [0.774079, 4.577866, 3.460872], [2.364028, 2.268622, 3.715425], [8.723409, 6.792307, 5.031135], [2.373225, 8.440734, 14.781387], [0.788469, 6.260238, 14.281491], [2.377151, 4.167662, 13.43645], [0.790632, 9.103131, 12.713477], [2.374877, 6.957608, 12.073892], [0.790309, 4.85036, 11.343354], [2.374733, 2.725587, 10.60598], [0.790333, 7.666932, 9.944802], [2.374709, 5.542159, 9.207428], [0.790477, 3.434911, 8.47689], [2.375032, 1.289388, 7.837305], [0.792751, 6.224857, 7.114332], [2.372869, 4.132281, 6.269291], [0.788825, 1.951785, 5.769395], [7.139009, 3.600212, 15.519647], [3.948428, 8.123897, 16.835357], [5.527279, 5.814654, 17.08991], [3.930226, 3.705088, 18.057112], [5.524651, 8.637612, 18.879548], [3.939276, 6.485884, 19.421484], [5.521071, 4.395196, 20.117152], [3.936671, 5.997324, 0.43363], [5.523676, 3.906635, 1.129298], [3.940251, 1.754907, 1.671234], [5.514626, 6.687431, 2.49367], [3.942879, 4.577866, 3.460872], [5.532828, 2.268622, 3.715425], [2.385809, 6.792307, 5.031135], [5.542025, 8.440734, 14.781387], [3.957269, 6.260238, 14.281491], [5.545951, 4.167662, 13.43645], [3.959432, 9.103131, 12.713477], [5.543677, 6.957608, 12.073892], [3.959109, 4.85036, 11.343354], [5.543533, 2.725587, 10.60598], [3.959133, 7.666932, 9.944802], [5.543509, 5.542159, 9.207428], [3.959277, 3.434911, 8.47689], [5.543832, 1.289388, 7.837305], [3.961551, 6.224857, 7.114332], [5.541669, 4.132281, 6.269291], [3.957625, 1.951785, 5.769395], [0.801409, 3.600212, 15.519647], [7.117228, 8.123897, 16.835357], [8.696079, 5.814654, 17.08991], [7.099026, 3.705088, 18.057112], [8.693451, 8.637612, 18.879548], [7.108076, 6.485884, 19.421484], [8.689871, 4.395196, 20.117152], [7.105471, 5.997324, 0.43363], [8.692476, 3.906635, 1.129298], [7.109051, 1.754907, 1.671234], [8.683426, 6.687431, 2.49367], [7.111679, 4.577866, 3.460872], [8.701628, 2.268622, 3.715425], [5.554609, 6.792307, 5.031135], [8.710825, 8.440734, 14.781387], [7.126069, 6.260238, 14.281491], [8.714751, 4.167662, 13.43645], [7.128232, 9.103131, 12.713477], [8.712477, 6.957608, 12.073892], [7.127909, 4.85036, 11.343354], [8.712333, 2.725587, 10.60598], [7.127933, 7.666932, 9.944802], [8.712309, 5.542159, 9.207428], [7.128077, 3.434911, 8.47689], [8.712632, 1.289388, 7.837305], [7.130351, 6.224857, 7.114332], [8.710469, 4.132281, 6.269291], [7.126425, 1.951785, 5.769395]]}, "relaxed_by_dft_angstrom": {"symbols": ["W", "W", "W", "W", "W", "W", "W", "W", "W", "W", "W", "W", "W", "W", "W", "W", "W", "W", "W", "W", "W", "W", "W", "W", "W", "W", "W", "W", "W", "W", "W", "W", "W", "W", "W", "W", "W", "W", "W", "W", "W", "W", "W", "W", "W", "W", "W", "W", "W", "W", "W", "W", "W", "W", "W", "W", "W", "W", "W", "W", "W", "W", "W", "W", "W", "W", "W", "W", "W", "W", "W", "W", "W", "W", "W", "W", "W", "W", "W", "W", "W", "W", "W", "W"], "cell": [[9.5064, 0.0, 0.0], [0.0, 7.085652, 0.0], [0.0, 3.306638, 20.520443]], "positions": [[3.996915, 3.588903, 15.539296], [0.775267, 8.171619, 16.817255], [2.34788, 5.810677, 17.122332], [0.736823, 3.701571, 18.064305], [2.341086, 8.6205, 18.886133], [0.757346, 6.487982, 19.422564], [2.335511, 4.38627, 20.125752], [0.751111, 6.006249, 0.42503], [2.341746, 3.904537, 1.128218], [0.756686, 1.772019, 1.664649], [2.321223, 6.690948, 2.486477], [0.76348, 4.581842, 3.42845], [2.359667, 2.2209, 3.733527], [8.750115, 6.803617, 5.011486], [2.380183, 8.383916, 14.762069], [0.794782, 6.221426, 14.262288], [2.389247, 4.145923, 13.441897], [0.799712, 9.100869, 12.711982], [2.382005, 6.95183, 12.055969], [0.797826, 4.84338, 11.342468], [2.383155, 2.723658, 10.603787], [0.798755, 7.668861, 9.946995], [2.382226, 5.549139, 9.208314], [0.797605, 3.440689, 8.494813], [2.384112, 1.29165, 7.8388], [0.804847, 6.246596, 7.108885], [2.379182, 4.171093, 6.288494], [0.795783, 2.008603, 5.788713], [7.165715, 3.588903, 15.539296], [3.944067, 8.171619, 16.817255], [5.51668, 5.810677, 17.122332], [3.905623, 3.701571, 18.064305], [5.509886, 8.6205, 18.886133], [3.926146, 6.487982, 19.422564], [5.504311, 4.38627, 20.125752], [3.919911, 6.006249, 0.42503], [5.510546, 3.904537, 1.128218], [3.925486, 1.772019, 1.664649], [5.490023, 6.690948, 2.486477], [3.93228, 4.581842, 3.42845], [5.528467, 2.2209, 3.733527], [2.412515, 6.803617, 5.011486], [5.548983, 8.383916, 14.762069], [3.963582, 6.221426, 14.262288], [5.558047, 4.145923, 13.441897], [3.968512, 9.100869, 12.711982], [5.550805, 6.95183, 12.055969], [3.966626, 4.84338, 11.342468], [5.551955, 2.723658, 10.603787], [3.967555, 7.668861, 9.946995], [5.551026, 5.549139, 9.208314], [3.966405, 3.440689, 8.494813], [5.552912, 1.29165, 7.8388], [3.973647, 6.246596, 7.108885], [5.547982, 4.171093, 6.288494], [3.964583, 2.008603, 5.788713], [0.828115, 3.588903, 15.539296], [7.112867, 8.171619, 16.817255], [8.68548, 5.810677, 17.122332], [7.074423, 3.701571, 18.064305], [8.678686, 8.6205, 18.886133], [7.094946, 6.487982, 19.422564], [8.673111, 4.38627, 20.125752], [7.088711, 6.006249, 0.42503], [8.679346, 3.904537, 1.128218], [7.094286, 1.772019, 1.664649], [8.658823, 6.690948, 2.486477], [7.10108, 4.581842, 3.42845], [8.697267, 2.2209, 3.733527], [5.581315, 6.803617, 5.011486], [8.717783, 8.383916, 14.762069], [7.132382, 6.221426, 14.262288], [8.726847, 4.145923, 13.441897], [7.137312, 9.100869, 12.711982], [8.719605, 6.95183, 12.055969], [7.135426, 4.84338, 11.342468], [8.720755, 2.723658, 10.603787], [7.136355, 7.668861, 9.946995], [8.719826, 5.549139, 9.208314], [7.135205, 3.440689, 8.494813], [8.721712, 1.29165, 7.8388], [7.142447, 6.246596, 7.108885], [8.716782, 4.171093, 6.288494], [7.133383, 2.008603, 5.788713]]}}, {"cell": "Σ5(210) tilt boundary with one Cl", "site": "in place of one W, 0.6 Å from site 1, 4 neighbours at 2.42–2.57 Å and the next at 3.00", "energy_from_the_grain_eV": -3.255, "k_mesh": [4, 5, 2], "energy_eV": -864033.3649918906, "stress_GPa": [[2.9001, 0.0179, -0.2299], [0.0179, 4.7918, -0.4698], [-0.2299, -0.4698, -0.9318]], "total_site_moment_bohr_magnetons": 0.0, "start_made_by": "relaxation in the learned potential PET-OMat", "start_angstrom": {"symbols": ["W", "W", "W", "W", "W", "W", "W", "W", "W", "W", "W", "W", "W", "W", "W", "W", "W", "W", "W", "W", "W", "W", "W", "W", "W", "W", "W", "W", "Cl", "W", "W", "W", "W", "W", "W", "W", "W", "W", "W", "W", "W", "W", "W", "W", "W", "W", "W", "W", "W", "W", "W", "W", "W", "W", "W", "W", "W", "W", "W", "W", "W", "W", "W", "W", "W", "W", "W", "W", "W", "W", "W", "W", "W", "W", "W", "W", "W", "W", "W", "W", "W", "W", "W", "W"], "cell": [[9.5064, 0.0, 0.0], [0.0, 7.085652, 0.0], [0.0, 3.306638, 20.520443]], "positions": [[3.767577, 3.598028, 15.531587], [0.767695, 8.211458, 16.814373], [2.358793, 5.850358, 17.148764], [0.744457, 3.745891, 18.067176], [2.354618, 8.671817, 18.88186], [0.772293, 6.535352, 19.429183], [2.352607, 4.4319, 20.1311], [0.769506, 6.050179, 0.423838], [2.356251, 3.947807, 1.135576], [0.77305, 1.813555, 1.672296], [2.344733, 6.731311, 2.486823], [0.775005, 4.624213, 3.439702], [2.365047, 2.25592, 3.737653], [8.732955, 6.817503, 5.012242], [2.376404, 8.311039, 14.743195], [0.762066, 6.1888, 14.290398], [2.381548, 4.11345, 13.374061], [0.789989, 9.074504, 12.706853], [2.376569, 6.919914, 12.052458], [0.775692, 4.817764, 11.354503], [2.377865, 2.696508, 10.59724], [0.794952, 7.642387, 9.942212], [2.376956, 5.528083, 9.203829], [0.793243, 3.424438, 8.497755], [2.378526, 1.274157, 7.837421], [0.796669, 6.229776, 7.102961], [2.375751, 4.162826, 6.295876], [0.791897, 2.001542, 5.79007], [7.149385, 3.115264, 15.787102], [3.962399, 8.211458, 16.814373], [5.507267, 5.876188, 17.15612], [3.945009, 3.745891, 18.067176], [5.519018, 8.660102, 18.887864], [3.940208, 6.535352, 19.429183], [5.529706, 4.426284, 20.126603], [3.935708, 6.050179, 0.423838], [5.523505, 3.945985, 1.138116], [3.936186, 1.813555, 1.672296], [5.512059, 6.731907, 2.483944], [3.94258, 4.624213, 3.439702], [5.531426, 2.255763, 3.740028], [2.396185, 6.818721, 5.013743], [5.53581, 8.374027, 14.723637], [3.989435, 6.1888, 14.290398], [5.574914, 4.122953, 13.494164], [3.967062, 9.074504, 12.706853], [5.544249, 6.921122, 12.04983], [3.97822, 4.817764, 11.354503], [5.543431, 2.701214, 10.598717], [3.960778, 7.642387, 9.942212], [5.549323, 5.52798, 9.211718], [3.959895, 3.424438, 8.497755], [5.547075, 1.274739, 7.838566], [3.966427, 6.229776, 7.102961], [5.544832, 4.163942, 6.297116], [3.96091, 2.001542, 5.79007], [1.024792, 3.598028, 15.531587], [7.118247, 8.050239, 16.842765], [8.716719, 5.876188, 17.15612], [7.097933, 3.74189, 18.10281], [8.696618, 8.660102, 18.887864], [7.109451, 6.532693, 19.459998], [8.681907, 4.426284, 20.126603], [7.105807, 6.052807, 0.429034], [8.695397, 3.945985, 1.138116], [7.107818, 1.811783, 1.681134], [8.683807, 6.731907, 2.483944], [7.111993, 4.620679, 3.439867], [8.705068, 2.255763, 3.740028], [5.565815, 6.817503, 5.012242], [8.723398, 8.374027, 14.723637], [7.128951, 6.214411, 14.223913], [8.694582, 4.122953, 13.494164], [7.131726, 9.072714, 12.675038], [8.715288, 6.921122, 12.04983], [7.130156, 4.809197, 11.355113], [8.718698, 2.701214, 10.598717], [7.131065, 7.646095, 9.947542], [8.710989, 5.52798, 9.211718], [7.129769, 3.421994, 8.495191], [8.716377, 1.274739, 7.838566], [7.134748, 6.231052, 7.104448], [8.71307, 4.163942, 6.297116], [7.129604, 2.001658, 5.788035]]}, "relaxed_by_dft_angstrom": {"symbols": ["W", "W", "W", "W", "W", "W", "W", "W", "W", "W", "W", "W", "W", "W", "W", "W", "W", "W", "W", "W", "W", "W", "W", "W", "W", "W", "W", "W", "Cl", "W", "W", "W", "W", "W", "W", "W", "W", "W", "W", "W", "W", "W", "W", "W", "W", "W", "W", "W", "W", "W", "W", "W", "W", "W", "W", "W", "W", "W", "W", "W", "W", "W", "W", "W", "W", "W", "W", "W", "W", "W", "W", "W", "W", "W", "W", "W", "W", "W", "W", "W", "W", "W", "W", "W"], "cell": [[9.5064, 0.0, 0.0], [0.0, 7.085652, 0.0], [0.0, 3.306638, 20.520443]], "positions": [[3.761897, 3.586136, 15.501967], [0.766531, 8.166186, 16.826348], [2.355503, 5.828564, 17.146957], [0.753647, 3.718402, 18.069483], [2.350233, 8.653141, 18.889246], [0.767222, 6.509645, 19.438519], [2.345413, 4.41279, 20.141082], [0.760706, 6.027811, 0.430077], [2.34765, 3.930023, 1.140437], [0.763772, 1.789159, 1.675529], [2.320888, 6.709433, 2.499691], [0.769311, 4.600156, 3.43439], [2.364522, 2.243896, 3.735993], [8.784301, 6.821773, 5.006337], [2.374467, 8.338471, 14.743132], [0.765751, 6.198351, 14.295235], [2.378999, 4.133643, 13.360915], [0.793619, 9.092869, 12.70797], [2.380032, 6.947182, 12.051485], [0.779961, 4.83942, 11.356321], [2.382325, 2.713996, 10.591632], [0.801022, 7.662833, 9.941386], [2.382549, 5.549854, 9.20292], [0.799531, 3.446553, 8.496776], [2.38701, 1.291734, 7.841921], [0.810625, 6.248227, 7.112787], [2.383121, 4.174174, 6.298009], [0.802418, 2.015481, 5.796083], [7.127587, 3.043279, 15.780221], [3.956302, 8.173974, 16.825195], [5.492053, 5.863263, 17.173761], [3.935248, 3.719311, 18.058124], [5.515881, 8.65543, 18.887602], [3.932013, 6.510479, 19.435306], [5.522604, 4.414359, 20.119794], [3.924276, 6.029774, 0.428049], [5.514014, 3.926329, 1.138906], [3.927829, 1.789126, 1.673768], [5.497416, 6.709295, 2.486855], [3.937049, 4.600709, 3.431477], [5.530702, 2.240362, 3.741943], [2.420274, 6.817603, 5.022471], [5.524157, 8.416202, 14.741243], [3.983885, 6.202486, 14.291625], [5.574421, 4.14347, 13.456631], [3.964114, 9.092116, 12.704949], [5.551197, 6.94682, 12.055458], [3.982289, 4.839177, 11.355034], [5.550311, 2.718737, 10.59357], [3.96568, 7.662508, 9.940156], [5.556542, 5.549248, 9.209365], [3.967739, 3.44635, 8.496256], [5.554521, 1.292815, 7.837507], [3.97776, 6.247752, 7.112144], [5.552074, 4.179267, 6.290104], [3.967381, 2.014716, 5.796044], [1.025548, 3.587188, 15.51805], [7.112838, 7.963677, 16.86634], [8.721916, 5.861707, 17.174614], [7.104252, 3.721959, 18.105077], [8.69285, 8.652064, 18.888069], [7.102333, 6.510153, 19.468414], [8.675359, 4.412979, 20.121599], [7.096119, 6.038119, 0.432045], [8.687116, 3.925517, 1.139341], [7.098173, 1.791753, 1.683164], [8.653347, 6.708806, 2.487481], [7.105938, 4.602671, 3.440129], [8.7033, 2.241546, 3.741807], [5.568377, 6.824357, 5.008181], [8.729194, 8.419872, 14.743329], [7.129894, 6.256819, 14.20477], [8.692114, 4.143223, 13.465742], [7.132442, 9.100033, 12.671058], [8.716045, 6.946226, 12.057334], [7.135407, 4.837509, 11.339483], [8.721571, 2.719079, 10.595121], [7.13681, 7.665708, 9.940011], [8.715892, 5.549404, 9.209594], [7.136958, 3.441852, 8.486207], [8.726639, 1.293242, 7.837343], [7.147544, 6.249124, 7.097045], [8.72091, 4.180238, 6.28826], [7.138284, 2.011795, 5.788938]]}}, {"cell": "Σ5(210) tilt boundary with one Cl", "site": "in place of one W, 0.8 Å from site 4, 4 neighbours at 2.37–2.48 Å and the next at 3.14", "energy_from_the_grain_eV": -3.196, "k_mesh": [4, 5, 2], "energy_eV": -864033.2927390313, "stress_GPa": [[3.0376, -0.0323, -0.35], [-0.0323, 4.2052, 0.7861], [-0.35, 0.7861, -1.6151]], "total_site_moment_bohr_magnetons": 0.0, "start_made_by": "relaxation in the learned potential PET-OMat", "start_angstrom": {"symbols": ["W", "W", "W", "Cl", "W", "W", "W", "W", "W", "W", "W", "W", "W", "W", "W", "W", "W", "W", "W", "W", "W", "W", "W", "W", "W", "W", "W", "W", "W", "W", "W", "W", "W", "W", "W", "W", "W", "W", "W", "W", "W", "W", "W", "W", "W", "W", "W", "W", "W", "W", "W", "W", "W", "W", "W", "W", "W", "W", "W", "W", "W", "W", "W", "W", "W", "W", "W", "W", "W", "W", "W", "W", "W", "W", "W", "W", "W", "W", "W", "W", "W", "W", "W", "W"], "cell": [[9.5064, 0.0, 0.0], [0.0, 7.085652, 0.0], [0.0, 3.306638, 20.520443]], "positions": [[3.978409, 3.595269, 15.58796], [0.780646, 7.875979, 16.819262], [2.405005, 5.703461, 16.507462], [0.760332, 3.030743, 17.819421], [2.369165, 8.567858, 18.965599], [0.77185, 6.4348, 19.46189], [2.32832, 4.334451, 20.135531], [0.768206, 5.948873, 0.505883], [2.356779, 3.857286, 1.163257], [0.770217, 1.722311, 1.685119], [2.35802, 6.657243, 2.527734], [0.774392, 4.563, 3.462217], [2.361427, 2.203196, 3.751104], [8.737602, 6.816157, 5.040275], [2.377807, 8.451678, 14.785057], [0.79135, 6.309217, 14.19333], [2.380641, 4.227973, 13.491528], [0.794125, 9.183511, 12.731264], [2.380189, 7.034116, 12.054606], [0.792555, 4.913484, 11.357617], [2.378883, 2.797613, 10.626811], [0.793464, 7.739869, 9.956292], [2.377334, 5.608354, 9.227538], [0.792168, 3.497324, 8.510013], [2.378805, 1.344767, 7.859838], [0.797147, 6.293291, 7.134102], [2.376555, 4.2067, 6.300318], [0.792003, 2.043063, 5.81316], [7.15156, 3.595269, 15.58796], [3.927644, 8.124702, 16.844494], [5.527592, 5.76778, 17.208329], [4.019797, 3.63608, 18.140464], [5.523417, 8.538296, 18.917123], [3.916588, 6.417299, 19.423885], [5.521406, 4.333873, 20.183036], [3.94024, 5.949128, 0.458936], [5.52505, 3.857581, 1.153328], [3.926341, 1.730279, 1.671753], [5.513532, 6.66038, 2.508856], [3.944091, 4.55179, 3.465431], [5.533846, 2.19853, 3.7548], [2.392366, 6.816157, 5.040275], [5.545203, 8.455801, 14.797972], [3.966099, 6.306612, 14.247675], [5.550347, 4.228985, 13.475621], [3.964011, 9.179683, 12.733461], [5.545368, 7.035294, 12.056541], [3.963548, 4.914597, 11.358847], [5.546664, 2.796732, 10.624413], [3.964094, 7.739028, 9.958477], [5.545755, 5.606889, 9.22785], [3.960903, 3.496844, 8.508729], [5.547325, 1.34396, 7.857494], [3.966248, 6.294339, 7.130574], [5.54455, 4.208151, 6.296525], [3.961708, 2.041736, 5.809072], [0.811784, 3.574609, 15.521496], [7.140049, 8.124702, 16.844494], [8.65018, 5.703461, 16.507462], [7.007268, 3.63608, 18.140464], [8.67767, 8.567858, 18.965599], [7.133513, 6.417299, 19.423885], [8.714492, 4.334451, 20.135531], [7.102573, 5.949128, 0.458936], [8.693322, 3.857286, 1.163257], [7.120494, 1.730279, 1.671753], [8.669044, 6.657243, 2.527734], [7.111094, 4.55179, 3.465431], [8.706266, 2.203196, 3.751104], [5.564984, 6.812685, 5.028972], [8.7126, 8.451678, 14.785057], [7.123002, 6.306612, 14.247675], [8.720054, 4.227973, 13.491528], [7.13064, 9.179683, 12.733461], [8.710548, 7.034116, 12.054606], [7.127963, 4.914597, 11.358847], [8.714446, 2.797613, 10.626811], [7.129235, 7.739028, 9.958477], [8.714176, 5.608354, 9.227538], [7.129834, 3.496844, 8.508729], [8.715846, 1.344767, 7.859838], [7.134447, 6.294339, 7.130574], [8.712546, 4.2067, 6.300318], [7.128699, 2.041736, 5.809072]]}, "relaxed_by_dft_angstrom": {"symbols": ["W", "W", "W", "Cl", "W", "W", "W", "W", "W", "W", "W", "W", "W", "W", "W", "W", "W", "W", "W", "W", "W", "W", "W", "W", "W", "W", "W", "W", "W", "W", "W", "W", "W", "W", "W", "W", "W", "W", "W", "W", "W", "W", "W", "W", "W", "W", "W", "W", "W", "W", "W", "W", "W", "W", "W", "W", "W", "W", "W", "W", "W", "W", "W", "W", "W", "W", "W", "W", "W", "W", "W", "W", "W", "W", "W", "W", "W", "W", "W", "W", "W", "W", "W", "W"], "cell": [[9.5064, 0.0, 0.0], [0.0, 7.085652, 0.0], [0.0, 3.306638, 20.520443]], "positions": [[3.972887, 3.583355, 15.573977], [0.781747, 7.801804, 16.821143], [2.441521, 5.686936, 16.413822], [0.765914, 2.960096, 17.794565], [2.373037, 8.559966, 18.96426], [0.76157, 6.442024, 19.514249], [2.319007, 4.33028, 20.152786], [0.752284, 5.956788, 0.513062], [2.340826, 3.84802, 1.170657], [0.755564, 1.707192, 1.711213], [2.321068, 6.64622, 2.534334], [0.764227, 4.543743, 3.465271], [2.362694, 2.20287, 3.75899], [8.777117, 6.824765, 5.03907], [2.374162, 8.501135, 14.788722], [0.791797, 6.33596, 14.196676], [2.372372, 4.23902, 13.47197], [0.794983, 9.187349, 12.723232], [2.382303, 7.041903, 12.058069], [0.798598, 4.925751, 11.349852], [2.383853, 2.804649, 10.622254], [0.800921, 7.747981, 9.951216], [2.385749, 5.618674, 9.222626], [0.801273, 3.50849, 8.50712], [2.389946, 1.355411, 7.86], [0.816917, 6.303927, 7.131816], [2.386993, 4.214662, 6.299216], [0.803649, 2.054243, 5.817844], [7.131243, 3.584989, 15.566903], [3.932965, 8.098056, 16.859593], [5.523607, 5.74018, 17.23163], [4.017746, 3.615211, 18.151872], [5.515663, 8.53661, 18.93375], [3.91356, 6.4079, 19.438269], [5.510142, 4.328793, 20.191735], [3.924139, 5.940906, 0.475498], [5.511247, 3.857973, 1.163607], [3.916329, 1.717114, 1.683156], [5.478071, 6.651562, 2.52856], [3.936397, 4.533102, 3.478859], [5.530827, 2.203835, 3.764704], [2.441583, 6.822717, 5.043783], [5.543302, 8.484508, 14.801653], [3.963027, 6.331437, 14.24403], [5.548056, 4.241908, 13.455134], [3.966121, 9.182726, 12.729167], [5.549888, 7.043955, 12.054987], [3.970588, 4.925608, 11.354418], [5.552699, 2.803904, 10.620348], [3.97161, 7.746453, 9.95676], [5.554034, 5.614511, 9.219278], [3.970509, 3.506754, 8.503398], [5.559831, 1.353309, 7.858233], [3.985073, 6.303265, 7.137022], [5.553944, 4.216071, 6.289859], [3.974436, 2.048563, 5.811002], [0.790692, 3.559003, 15.500597], [7.12859, 8.090059, 16.8602], [8.629714, 5.690997, 16.42281], [6.996747, 3.609428, 18.141757], [8.663971, 8.560181, 18.960685], [7.118202, 6.403437, 19.435819], [8.70161, 4.329221, 20.146466], [7.087637, 5.941273, 0.471875], [8.680663, 3.848243, 1.169283], [7.101761, 1.716217, 1.682029], [8.634425, 6.648912, 2.528585], [7.09869, 4.535549, 3.474598], [8.697782, 2.205412, 3.75852], [5.608538, 6.817056, 5.034875], [8.711898, 8.498849, 14.790406], [7.12687, 6.330839, 14.243417], [8.72349, 4.239274, 13.471057], [7.130429, 9.181991, 12.72831], [8.717906, 7.041812, 12.057572], [7.132104, 4.925733, 11.353923], [8.721519, 2.804779, 10.621806], [7.136907, 7.746111, 9.956262], [8.721716, 5.618989, 9.221807], [7.138781, 3.506974, 8.503103], [8.728729, 1.355575, 7.859528], [7.155865, 6.303895, 7.135179], [8.721051, 4.216735, 6.298603], [7.139553, 2.049813, 5.810464]]}}, {"cell": "Σ5(210) tilt boundary with one Cl", "site": "interstitial, 5 neighbours at 2.27–2.47 Å and the next at 2.88", "energy_from_the_grain_eV": -3.168, "k_mesh": [4, 5, 2], "energy_eV": -874430.4680343115, "stress_GPa": [[0.832, 0.0024, -0.3015], [0.0024, 2.3988, -1.0768], [-0.3015, -1.0768, -3.6112]], "total_site_moment_bohr_magnetons": 0.0, "start_made_by": "relaxation in the learned potential PET-OMat", "start_angstrom": {"symbols": ["W", "W", "W", "W", "W", "W", "W", "W", "W", "W", "W", "W", "W", "W", "W", "W", "W", "W", "W", "W", "W", "W", "W", "W", "W", "W", "W", "W", "W", "W", "W", "W", "W", "W", "W", "W", "W", "W", "W", "W", "W", "W", "W", "W", "W", "W", "W", "W", "W", "W", "W", "W", "W", "W", "W", "W", "W", "W", "W", "W", "W", "W", "W", "W", "W", "W", "W", "W", "W", "W", "W", "W", "W", "W", "W", "W", "W", "W", "W", "W", "W", "W", "W", "W", "Cl"], "cell": [[9.5064, 0.0, 0.0], [0.0, 7.085652, 0.0], [0.0, 3.306638, 20.520443]], "positions": [[3.97931, 3.607856, 15.518343], [0.78682, 8.196276, 16.82927], [2.374578, 5.882362, 17.160492], [0.757492, 3.776769, 18.172523], [2.355852, 8.731599, 18.895773], [0.780124, 6.619504, 19.502726], [2.355296, 4.49727, 20.155548], [0.772609, 6.118499, 0.4593], [2.362898, 4.016593, 1.161243], [0.775636, 1.880026, 1.701867], [2.353574, 6.799555, 2.484028], [0.775106, 4.683611, 3.479016], [2.369026, 2.314855, 3.744466], [8.73251, 6.843679, 5.009382], [2.412118, 8.250381, 14.691678], [0.792478, 6.130716, 14.19497], [2.406651, 4.067921, 13.284615], [0.791994, 9.039868, 12.68046], [2.363429, 6.881819, 11.998833], [0.775909, 4.78454, 11.285089], [2.370319, 2.659537, 10.542443], [0.788149, 7.615508, 9.908413], [2.370585, 5.503747, 9.157545], [0.78756, 3.396718, 8.465271], [2.375644, 1.249338, 7.805814], [0.79458, 6.207048, 7.065254], [2.373238, 4.151893, 6.277433], [0.790314, 1.992618, 5.771861], [6.64039, 3.455858, 15.50637], [3.948172, 8.267278, 16.806572], [5.509258, 5.882362, 17.160492], [3.927858, 3.793514, 18.054646], [5.519634, 8.731599, 18.895773], [3.939376, 6.597187, 19.439494], [5.516168, 4.49727, 20.155548], [3.935732, 6.115354, 0.4315], [5.515854, 4.016593, 1.161243], [3.937743, 1.881453, 1.686939], [5.502142, 6.799555, 2.484028], [3.941918, 4.687459, 3.458539], [5.527318, 2.314855, 3.744466], [2.387142, 6.843787, 4.999831], [5.50694, 8.250381, 14.691678], [3.958876, 6.105522, 14.222696], [5.522695, 4.067921, 13.284615], [3.961651, 9.019249, 12.640919], [5.555959, 6.881819, 11.998833], [3.960081, 4.793481, 11.251348], [5.551661, 2.659537, 10.542443], [3.96099, 7.614461, 9.891843], [5.549577, 5.503747, 9.157545], [3.959694, 3.396422, 8.456163], [5.547658, 1.249338, 7.805814], [3.964673, 6.204923, 7.055948], [5.544514, 4.151893, 6.277433], [3.959529, 1.987954, 5.771651], [1.31823, 3.455858, 15.50637], [7.109524, 8.196276, 16.82927], [8.695118, 6.137045, 17.391743], [7.098224, 3.776769, 18.172523], [8.690943, 8.755297, 18.931778], [7.098628, 6.619504, 19.502726], [8.688932, 4.506709, 20.200156], [7.098855, 6.118499, 0.4593], [8.692576, 4.025445, 1.178462], [7.09985, 1.880026, 1.701867], [8.681058, 6.80079, 2.496058], [7.10873, 4.683611, 3.479016], [8.701372, 2.314844, 3.748088], [5.571478, 6.843787, 4.999831], [8.712729, 8.320246, 14.737767], [7.125274, 6.130716, 14.19497], [8.717873, 4.052149, 13.436062], [7.131308, 9.039868, 12.68046], [8.712894, 6.890153, 12.030257], [7.144253, 4.78454, 11.285089], [8.71419, 2.666123, 10.581492], [7.133831, 7.615508, 9.908413], [8.713281, 5.503916, 9.169975], [7.131828, 3.396718, 8.465271], [8.714851, 1.254521, 7.814062], [7.134766, 6.207048, 7.065254], [8.712076, 4.152915, 6.280836], [7.128744, 1.992618, 5.771861], [8.705743, 4.140222, 16.294955]]}, "relaxed_by_dft_angstrom": {"symbols": ["W", "W", "W", "W", "W", "W", "W", "W", "W", "W", "W", "W", "W", "W", "W", "W", "W", "W", "W", "W", "W", "W", "W", "W", "W", "W", "W", "W", "W", "W", "W", "W", "W", "W", "W", "W", "W", "W", "W", "W", "W", "W", "W", "W", "W", "W", "W", "W", "W", "W", "W", "W", "W", "W", "W", "W", "W", "W", "W", "W", "W", "W", "W", "W", "W", "W", "W", "W", "W", "W", "W", "W", "W", "W", "W", "W", "W", "W", "W", "W", "W", "W", "W", "W", "Cl"], "cell": [[9.5064, 0.0, 0.0], [0.0, 7.085652, 0.0], [0.0, 3.306638, 20.520443]], "positions": [[3.963304, 3.620781, 15.460354], [0.777717, 8.119265, 16.837766], [2.370872, 5.874392, 17.161312], [0.750991, 3.758687, 18.179761], [2.347961, 8.718251, 18.883373], [0.77715, 6.590943, 19.506106], [2.352077, 4.481467, 20.147853], [0.766584, 6.101958, 0.457191], [2.356861, 4.000923, 1.156874], [0.771435, 1.856519, 1.70152], [2.335429, 6.773111, 2.495088], [0.773287, 4.648899, 3.467471], [2.377349, 2.285596, 3.737121], [8.763215, 6.843015, 5.011006], [2.413347, 8.284468, 14.697468], [0.793199, 6.16362, 14.207652], [2.38304, 4.094025, 13.289252], [0.789842, 9.058209, 12.690155], [2.366021, 6.910429, 12.002722], [0.776048, 4.812384, 11.293512], [2.373838, 2.685948, 10.5455], [0.793333, 7.644524, 9.913619], [2.375619, 5.527694, 9.163724], [0.794839, 3.423082, 8.464469], [2.38305, 1.27205, 7.810331], [0.806078, 6.233405, 7.080948], [2.379409, 4.164003, 6.276622], [0.800504, 2.009035, 5.7768], [6.622861, 3.416312, 15.508611], [3.944183, 8.233792, 16.80369], [5.509192, 5.869528, 17.160368], [3.927374, 3.783202, 18.017153], [5.523017, 8.72019, 18.882571], [3.934989, 6.579714, 19.428187], [5.513021, 4.480895, 20.14331], [3.927658, 6.103404, 0.419734], [5.508985, 4.001143, 1.154556], [3.931554, 1.861161, 1.67236], [5.477461, 6.775193, 2.489317], [3.938229, 4.660089, 3.428863], [5.52252, 2.288082, 3.737446], [2.402247, 6.84355, 5.006632], [5.495734, 8.2869, 14.698478], [3.9574, 6.120212, 14.231522], [5.533573, 4.094699, 13.283786], [3.959313, 9.042065, 12.640169], [5.556745, 6.911123, 12.002647], [3.962608, 4.816077, 11.265563], [5.554548, 2.685652, 10.544216], [3.965389, 7.636252, 9.894177], [5.554907, 5.5278, 9.16334], [3.966496, 3.422414, 8.457423], [5.557397, 1.271561, 7.809372], [3.977499, 6.224234, 7.063285], [5.554865, 4.164017, 6.276506], [3.968974, 2.000092, 5.780486], [1.303269, 3.413113, 15.524985], [7.109441, 8.12366, 16.837281], [8.691788, 6.116618, 17.363909], [7.121409, 3.760263, 18.17296], [8.688707, 8.726647, 18.926008], [7.092913, 6.591413, 19.503569], [8.684963, 4.486584, 20.18652], [7.087956, 6.101468, 0.454417], [8.686156, 3.998893, 1.178623], [7.08921, 1.858013, 1.6997], [8.654189, 6.769041, 2.503476], [7.104189, 4.650882, 3.466807], [8.701725, 2.27657, 3.744757], [5.600817, 6.843596, 5.00139], [8.705934, 8.335479, 14.758359], [7.122015, 6.165945, 14.204541], [8.713144, 4.078325, 13.433883], [7.128499, 9.058291, 12.688127], [8.714669, 6.915487, 12.038372], [7.150453, 4.812169, 11.29283], [8.717569, 2.686555, 10.584641], [7.137276, 7.644041, 9.912192], [8.718427, 5.529276, 9.177942], [7.13816, 3.423185, 8.463867], [8.723655, 1.280584, 7.817703], [7.1479, 6.232894, 7.076783], [8.720688, 4.167687, 6.27322], [7.138026, 2.007275, 5.776859], [8.709876, 4.102606, 16.30888]]}}], "run_times": ["r²SCAN equation of state in the DFT code (1 atoms): 12 s on 16 vCPUs (Intel Xeon).", "vibrations with the learned potential PET-OMat (128 atoms): 84 s on 16 vCPUs (AMD EPYC).", "search for sites, and vibrations, with the learned potential PET-OMat, 4 runs (84 to 128 atoms): 214 to 273 s each on 16 vCPUs (AMD EPYC).", "r²SCAN relaxation, 9 runs (84 to 128 atoms): 60 to 1,609 s each on 16 vCPUs (AMD EPYC, Intel Xeon).", "r²SCAN relaxation, 5 runs (96 to 128 atoms): 114 to 986 s each on 60 vCPUs (AMD EPYC).", "search for the boundary's structure with the learned potential PET-OMat, 3 runs (84 to 108 atoms): 39 to 58 s each on 16 vCPUs (AMD EPYC, Intel Xeon)."]}